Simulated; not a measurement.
{"series": "Added H atoms in amorphous In–Ga oxide (In:Ga = 1:5)", "what_changes": "the site", "about": "These values are gathered from the members' own records, and the series may have further members that aren't given here. A pair of members is compared in the methods that have both. The methods disagree on it if two put it in opposite orders, each by more than any stated margin, and it's otherwise too close to tell if one is within that margin. Signs are counted likewise. A percentage is null where the mean size is within the margin. Agreement between methods doesn't show that they're right.", "quantities": [{"quantity": "the level (+1/−1) from the conduction edge, in eV", "methods_and_checks": ["Plane-wave PAW DFT, in periodic amorphous cells of about 72 metal atoms that a learned potential quenched and r²SCAN relaxed. r²SCAN found the structures, and the hybrids are single points there. DD-PBE0 has 1/ε∞ of exact exchange, and HISS is a double range-separated hybrid. \"HSE06, relaxed\" is no single point, but has each structure converged again in HSE06. At each charge DFT relaxed starting structures about the site, and for a full shell that stayed there a learned potential proposed more. The lowest form at the site was taken, which needn't be the lowest in the cell. Where hops were searched, it then settled, step by step, into any lower minimum that it reaches with its electrons kept, either over less than 0.2 eV or, if that minimum is no hop away, by a way no higher than its lowest hop. Values are for the settled form unless they say otherwise. H was searched throughout one sphere, of radius 3.5 Å about an O, so its forms lie at different places. At +1 it's a hydroxyl. At −1 it was searched as H⁻ on metal, and separately as a hydroxyl beside two electrons that metals trap within 4.2 Å of the H, and a level takes the lower of those in each method unless it says otherwise. That second search mostly began by drawing two metals together as the O between them made way. It had no learned potential, hops or settling, so how fast its form arises is unknown, and charge 0 wasn't started from it. A formation energy has the Fermi level at the conduction edge, counts O from ½O₂ and H from ½H₂ at rest, and has Kumagai and Oba's correction for a charge's images. A level (q/q′) is the Fermi level at which those charges tie. Levels are counted from the same method's conduction edge in the perfect cell, with its atoms at rest, so a negative one is in the gap and a positive one in the band. A site that has no such form, as one that traps nothing, has no value. From each method's conduction edge, 29 levels lay on average 0.57 eV higher in r²SCAN than in the RPA with G₀W₀'s edge, and 0.40 higher in HSE06 (19 and 14% of G₀W₀'s gap). DD-PBE0's and HISS's differed from the RPA's by 2 and 5% of it (root mean squares), though their gaps are 17% wider. In a larger sample r²SCAN's offset from the RPA was about 60% greater in Ga₂O₃ than in In-rich films, and HSE06's 35% (from seven and eight levels), so both probably understate a fall in levels with Ga. Shallow forms may ionise in a larger cell, and are commonest in films with little Ga. We found no measured thermodynamic level or formation energy of this defect in an amorphous film, so those and their trends with composition are unchecked. r²SCAN and HSE06 make H a shallow donor in crystalline ZnO, In₂O₃ and β-Ga₂O₃, as H or muonium is observed to be, while DD-PBE0 and HISS put its (+1/−1) level 0.3 eV under β-Ga₂O₃'s conduction edge. In dense amorphous InGaZnO₄ each method makes the lowest H⁺ stabler than the lowest H⁻ up to the conduction edge, in all eight cells, and in HSE06 no neutral atom was stable at any of 58 sites, as measured carriers and muons imply. A hydroxyl beside two trapped electrons, which was searched after that check, is stabler than the cell's lowest H⁺ at the edge in one of them in DD-PBE0 and HISS, and in none in r²SCAN or HSE06. With no bar set, H⁻'s filled level there (at the 50 or so sites where it stood out from the valence band) was on average 27% shallower in HSE06 than a measured state that grows with H but may be OH's, and 3 to 6% deeper in HISS and DD-PBE0. Five of hydrogen's harmonic wavenumbers in crystalline ZnO and In₂O₃ were 5.3% from measured ones in r²SCAN (root mean square, with the stretches' anharmonicity taken out), which just misses our bar of 5%. HSE06's gap of amorphous InGaZnO₄ is 21% under measured ones, and DD-PBE0's and HISS's are 8 to 9% over."], "members": [{"member": "cell 1, site 114", "r²SCAN": 0.5, "HSE06": 0.28, "DD-PBE0": -0.17, "HISS": 0.0, "HSE06, relaxed": 0.25}, {"member": "cell 1, site 116", "r²SCAN": 0.85, "HSE06": 0.68, "DD-PBE0": 0.21, "HISS": 0.39, "HSE06, relaxed": 0.65}, {"member": "cell 1, site 151", "r²SCAN": 0.4, "HSE06": 0.21, "DD-PBE0": -0.29, "HISS": -0.18, "HSE06, relaxed": 0.18}, {"member": "cell 1, site 81", "r²SCAN": 0.63, "HSE06": 0.42, "DD-PBE0": -0.08, "HISS": 0.03, "HSE06, relaxed": 0.39}, {"member": "cell 2, site 125", "r²SCAN": 0.13, "HSE06": -0.09, "DD-PBE0": -0.56, "HISS": -0.36, "HSE06, relaxed": -0.12}, {"member": "cell 2, site 177", "r²SCAN": 0.42, "HSE06": 0.19, "DD-PBE0": -0.29, "HISS": -0.17, "HSE06, relaxed": 0.17}, {"member": "cell 2, site 84", "r²SCAN": 0.5, "HSE06": 0.29, "DD-PBE0": -0.18, "HISS": 0.0, "HSE06, relaxed": 0.26}, {"member": "cell 2, site 98", "r²SCAN": 0.47, "HSE06": 0.26, "DD-PBE0": -0.2, "HISS": -0.01, "HSE06, relaxed": 0.24}, {"member": "cell 3, site 151", "r²SCAN": 0.38, "HSE06": 0.17, "DD-PBE0": -0.31, "HISS": -0.17, "HSE06, relaxed": 0.14}, {"member": "cell 3, site 161", "r²SCAN": 1.04, "HSE06": 0.84, "DD-PBE0": 0.37, "HISS": 0.55, "HSE06, relaxed": 0.81}, {"member": "cell 3, site 167", "r²SCAN": 0.94, "HSE06": 0.7, "DD-PBE0": 0.22, "HISS": 0.38, "HSE06, relaxed": 0.67}, {"member": "cell 3, site 95", "HSE06": 0.33, "DD-PBE0": -0.13, "HISS": 0.02, "HSE06, relaxed": 0.3}, {"member": "cell 4, site 106", "r²SCAN": 0.44, "HSE06": 0.2, "DD-PBE0": -0.29, "HISS": -0.14, "HSE06, relaxed": 0.17}, {"member": "cell 4, site 110", "r²SCAN": 0.31, "HSE06": 0.12, "DD-PBE0": -0.33, "HISS": -0.13}, {"member": "cell 4, site 140", "r²SCAN": 0.36, "HSE06": 0.22, "DD-PBE0": -0.24, "HISS": 0.01, "HSE06, relaxed": 0.18}, {"member": "cell 4, site 73", "r²SCAN": 0.24, "HSE06": -0.04, "DD-PBE0": -0.52, "HISS": -0.35, "HSE06, relaxed": -0.08}, {"member": "cell 5, site 119", "r²SCAN": 0.74, "HSE06": 0.55, "DD-PBE0": 0.06, "HISS": 0.17, "HSE06, relaxed": 0.51}, {"member": "cell 5, site 128", "r²SCAN": 0.78, "HSE06": 0.58, "DD-PBE0": 0.08, "HISS": 0.12}, {"member": "cell 5, site 147", "r²SCAN": 0.61, "HSE06": 0.45, "DD-PBE0": -0.04, "HISS": 0.12, "HSE06, relaxed": 0.41}, {"member": "cell 5, site 150", "r²SCAN": 0.47, "HSE06": 0.21, "DD-PBE0": -0.27, "HISS": -0.09, "HSE06, relaxed": 0.17}, {"member": "cell 6, site 101", "r²SCAN": 0.63, "HSE06": 0.39, "DD-PBE0": -0.08, "HISS": 0.14, "HSE06, relaxed": 0.36}, {"member": "cell 6, site 110", "HSE06": 0.32, "DD-PBE0": -0.16, "HISS": -0.04, "HSE06, relaxed": 0.3}, {"member": "cell 6, site 127", "r²SCAN": 0.81, "HSE06": 0.68, "DD-PBE0": 0.24, "HISS": 0.44, "HSE06, relaxed": 0.66}, {"member": "cell 6, site 141", "r²SCAN": 0.96, "HSE06": 0.71, "DD-PBE0": 0.22, "HISS": 0.37, "HSE06, relaxed": 0.68}, {"member": "cell 7, site 123", "r²SCAN": 0.63, "HSE06": 0.42, "DD-PBE0": -0.04, "HISS": 0.15, "HSE06, relaxed": 0.39}, {"member": "cell 7, site 80", "r²SCAN": 0.71, "HSE06": 0.56, "DD-PBE0": 0.07, "HISS": 0.23, "HSE06, relaxed": 0.52}, {"member": "cell 7, site 85", "r²SCAN": 0.36, "HSE06": 0.13, "DD-PBE0": -0.36, "HISS": -0.23, "HSE06, relaxed": 0.09}, {"member": "cell 7, site 94", "r²SCAN": 0.36, "HSE06": 0.12, "DD-PBE0": -0.36, "HISS": -0.22, "HSE06, relaxed": 0.09}, {"member": "cell 8, site 111", "r²SCAN": 0.63, "HSE06": 0.44, "DD-PBE0": -0.04, "HISS": 0.11, "HSE06, relaxed": 0.41}, {"member": "cell 8, site 131", "r²SCAN": 0.28, "HSE06": 0.07, "DD-PBE0": -0.4, "HISS": -0.21, "HSE06, relaxed": 0.04}, {"member": "cell 8, site 93", "r²SCAN": 0.6, "HSE06": 0.39, "DD-PBE0": -0.07, "HISS": 0.13, "HSE06, relaxed": 0.36}, {"member": "cell 8, site 99", "r²SCAN": 0.31, "HSE06": 0.16, "DD-PBE0": -0.29, "HISS": -0.04, "HSE06, relaxed": 0.13}]}, {"quantity": "the level (+1/−1) from the conduction edge once each charge has made the most downhill of its lowest few hops, if any, in eV", "methods_and_checks": ["Plane-wave PAW DFT, in periodic amorphous cells of about 72 metal atoms that a learned potential quenched and r²SCAN relaxed. r²SCAN found the structures, and the hybrids are single points there. DD-PBE0 has 1/ε∞ of exact exchange, and HISS is a double range-separated hybrid. \"HSE06, relaxed\" is no single point, but has each structure converged again in HSE06. At each charge DFT relaxed starting structures about the site, and for a full shell that stayed there a learned potential proposed more. The lowest form at the site was taken, which needn't be the lowest in the cell. Where hops were searched, it then settled, step by step, into any lower minimum that it reaches with its electrons kept, either over less than 0.2 eV or, if that minimum is no hop away, by a way no higher than its lowest hop. Values are for the settled form unless they say otherwise. H was searched throughout one sphere, of radius 3.5 Å about an O, so its forms lie at different places. At +1 it's a hydroxyl. At −1 it was searched as H⁻ on metal, and separately as a hydroxyl beside two electrons that metals trap within 4.2 Å of the H, and a level takes the lower of those in each method unless it says otherwise. That second search mostly began by drawing two metals together as the O between them made way. It had no learned potential, hops or settling, so how fast its form arises is unknown, and charge 0 wasn't started from it. A formation energy has the Fermi level at the conduction edge, counts O from ½O₂ and H from ½H₂ at rest, and has Kumagai and Oba's correction for a charge's images. A level (q/q′) is the Fermi level at which those charges tie. Levels are counted from the same method's conduction edge in the perfect cell, with its atoms at rest, so a negative one is in the gap and a positive one in the band. A site that has no such form, as one that traps nothing, has no value. From each method's conduction edge, 29 levels lay on average 0.57 eV higher in r²SCAN than in the RPA with G₀W₀'s edge, and 0.40 higher in HSE06 (19 and 14% of G₀W₀'s gap). DD-PBE0's and HISS's differed from the RPA's by 2 and 5% of it (root mean squares), though their gaps are 17% wider. In a larger sample r²SCAN's offset from the RPA was about 60% greater in Ga₂O₃ than in In-rich films, and HSE06's 35% (from seven and eight levels), so both probably understate a fall in levels with Ga. Shallow forms may ionise in a larger cell, and are commonest in films with little Ga. We found no measured thermodynamic level or formation energy of this defect in an amorphous film, so those and their trends with composition are unchecked. r²SCAN and HSE06 make H a shallow donor in crystalline ZnO, In₂O₃ and β-Ga₂O₃, as H or muonium is observed to be, while DD-PBE0 and HISS put its (+1/−1) level 0.3 eV under β-Ga₂O₃'s conduction edge. In dense amorphous InGaZnO₄ each method makes the lowest H⁺ stabler than the lowest H⁻ up to the conduction edge, in all eight cells, and in HSE06 no neutral atom was stable at any of 58 sites, as measured carriers and muons imply. A hydroxyl beside two trapped electrons, which was searched after that check, is stabler than the cell's lowest H⁺ at the edge in one of them in DD-PBE0 and HISS, and in none in r²SCAN or HSE06. With no bar set, H⁻'s filled level there (at the 50 or so sites where it stood out from the valence band) was on average 27% shallower in HSE06 than a measured state that grows with H but may be OH's, and 3 to 6% deeper in HISS and DD-PBE0. Five of hydrogen's harmonic wavenumbers in crystalline ZnO and In₂O₃ were 5.3% from measured ones in r²SCAN (root mean square, with the stretches' anharmonicity taken out), which just misses our bar of 5%. HSE06's gap of amorphous InGaZnO₄ is 21% under measured ones, and DD-PBE0's and HISS's are 8 to 9% over."], "members": [{"member": "cell 1, site 114", "r²SCAN": 0.58, "HSE06": 0.35, "DD-PBE0": -0.11, "HISS": 0.03, "HSE06, relaxed": 0.32}, {"member": "cell 1, site 116", "r²SCAN": 0.62, "HSE06": 0.44, "DD-PBE0": -0.04, "HISS": 0.09, "HSE06, relaxed": 0.41}, {"member": "cell 1, site 151", "r²SCAN": 0.4, "HSE06": 0.21, "DD-PBE0": -0.29, "HISS": -0.18, "HSE06, relaxed": 0.18}, {"member": "cell 1, site 81", "r²SCAN": 0.76, "HSE06": 0.58, "DD-PBE0": 0.09, "HISS": 0.24, "HSE06, relaxed": 0.55}, {"member": "cell 2, site 125", "r²SCAN": 0.13, "HSE06": -0.09, "DD-PBE0": -0.56, "HISS": -0.36, "HSE06, relaxed": -0.12}, {"member": "cell 2, site 177", "r²SCAN": 0.42, "HSE06": 0.19, "DD-PBE0": -0.29, "HISS": -0.17, "HSE06, relaxed": 0.17}, {"member": "cell 2, site 84", "r²SCAN": 0.58, "HSE06": 0.36, "DD-PBE0": -0.11, "HISS": 0.08, "HSE06, relaxed": 0.32}, {"member": "cell 2, site 98", "r²SCAN": 0.47, "HSE06": 0.26, "DD-PBE0": -0.2, "HISS": -0.01, "HSE06, relaxed": 0.24}, {"member": "cell 3, site 151", "r²SCAN": 0.44, "HSE06": 0.21, "DD-PBE0": -0.27, "HISS": -0.13, "HSE06, relaxed": 0.18}, {"member": "cell 3, site 161", "r²SCAN": 1.04, "HSE06": 0.84, "DD-PBE0": 0.37, "HISS": 0.55, "HSE06, relaxed": 0.81}, {"member": "cell 3, site 167", "r²SCAN": 1.15, "HSE06": 0.97, "DD-PBE0": 0.51, "HISS": 0.73, "HSE06, relaxed": 0.93}, {"member": "cell 3, site 95", "HSE06": 0.33, "DD-PBE0": -0.13, "HISS": 0.02, "HSE06, relaxed": 0.3}, {"member": "cell 4, site 106", "r²SCAN": 0.3, "HSE06": 0.1, "DD-PBE0": -0.39, "HISS": -0.27}, {"member": "cell 4, site 110", "r²SCAN": 0.31, "HSE06": 0.12, "DD-PBE0": -0.33, "HISS": -0.13}, {"member": "cell 4, site 140", "r²SCAN": 0.48, "HSE06": 0.31, "DD-PBE0": -0.17, "HISS": 0.0, "HSE06, relaxed": 0.28}, {"member": "cell 4, site 73", "r²SCAN": 0.24, "HSE06": -0.04, "DD-PBE0": -0.52, "HISS": -0.35, "HSE06, relaxed": -0.08}, {"member": "cell 5, site 119", "r²SCAN": 0.74, "HSE06": 0.55, "DD-PBE0": 0.06, "HISS": 0.17, "HSE06, relaxed": 0.51}, {"member": "cell 5, site 128", "r²SCAN": 0.78, "HSE06": 0.58, "DD-PBE0": 0.11, "HISS": 0.29}, {"member": "cell 5, site 147", "r²SCAN": 0.61, "HSE06": 0.45, "DD-PBE0": -0.04, "HISS": 0.12, "HSE06, relaxed": 0.41}, {"member": "cell 5, site 150", "r²SCAN": 0.51, "HSE06": 0.21, "DD-PBE0": -0.3, "HISS": -0.2, "HSE06, relaxed": 0.17}, {"member": "cell 6, site 101", "r²SCAN": 0.63, "HSE06": 0.39, "DD-PBE0": -0.08, "HISS": 0.14, "HSE06, relaxed": 0.36}, {"member": "cell 6, site 110", "r²SCAN": 0.46, "HSE06": 0.27, "DD-PBE0": -0.22, "HISS": -0.09, "HSE06, relaxed": 0.24}, {"member": "cell 6, site 127", "r²SCAN": 1.09, "HSE06": 0.92, "DD-PBE0": 0.46, "HISS": 0.63, "HSE06, relaxed": 0.9}, {"member": "cell 6, site 141", "r²SCAN": 0.96, "HSE06": 0.71, "DD-PBE0": 0.22, "HISS": 0.37, "HSE06, relaxed": 0.68}, {"member": "cell 7, site 123", "r²SCAN": 0.63, "HSE06": 0.42, "DD-PBE0": -0.04, "HISS": 0.15, "HSE06, relaxed": 0.39}, {"member": "cell 7, site 80", "r²SCAN": 0.71, "HSE06": 0.56, "DD-PBE0": 0.07, "HISS": 0.23, "HSE06, relaxed": 0.52}, {"member": "cell 7, site 85", "HSE06": 0.31, "DD-PBE0": -0.17, "HISS": -0.02, "HSE06, relaxed": 0.28}, {"member": "cell 7, site 94", "r²SCAN": 0.36, "HSE06": 0.12, "DD-PBE0": -0.36, "HISS": -0.22, "HSE06, relaxed": 0.09}, {"member": "cell 8, site 111", "r²SCAN": 0.45, "HSE06": 0.27, "DD-PBE0": -0.22, "HISS": -0.07, "HSE06, relaxed": 0.23}, {"member": "cell 8, site 131", "r²SCAN": 0.28, "HSE06": 0.07, "DD-PBE0": -0.4, "HISS": -0.21, "HSE06, relaxed": 0.04}, {"member": "cell 8, site 93", "r²SCAN": 0.6, "HSE06": 0.39, "DD-PBE0": -0.07, "HISS": 0.13, "HSE06, relaxed": 0.36}, {"member": "cell 8, site 99", "r²SCAN": 0.31, "HSE06": 0.16, "DD-PBE0": -0.29, "HISS": -0.04, "HSE06, relaxed": 0.13}]}, {"quantity": "the formation energy at charge +1, in eV", "methods_and_checks": ["Plane-wave PAW DFT, in periodic amorphous cells of about 72 metal atoms that a learned potential quenched and r²SCAN relaxed. r²SCAN found the structures, and the hybrids are single points there. DD-PBE0 has 1/ε∞ of exact exchange, and HISS is a double range-separated hybrid. \"HSE06, relaxed\" is no single point, but has each structure converged again in HSE06. At each charge DFT relaxed starting structures about the site, and for a full shell that stayed there a learned potential proposed more. The lowest form at the site was taken, which needn't be the lowest in the cell. Where hops were searched, it then settled, step by step, into any lower minimum that it reaches with its electrons kept, either over less than 0.2 eV or, if that minimum is no hop away, by a way no higher than its lowest hop. Values are for the settled form unless they say otherwise. H was searched throughout one sphere, of radius 3.5 Å about an O, so its forms lie at different places. At +1 it's a hydroxyl. At −1 it was searched as H⁻ on metal, and separately as a hydroxyl beside two electrons that metals trap within 4.2 Å of the H, and a level takes the lower of those in each method unless it says otherwise. That second search mostly began by drawing two metals together as the O between them made way. It had no learned potential, hops or settling, so how fast its form arises is unknown, and charge 0 wasn't started from it. A formation energy has the Fermi level at the conduction edge, counts O from ½O₂ and H from ½H₂ at rest, and has Kumagai and Oba's correction for a charge's images. A level (q/q′) is the Fermi level at which those charges tie. Levels are counted from the same method's conduction edge in the perfect cell, with its atoms at rest, so a negative one is in the gap and a positive one in the band. A site that has no such form, as one that traps nothing, has no value. From each method's conduction edge, 29 levels lay on average 0.57 eV higher in r²SCAN than in the RPA with G₀W₀'s edge, and 0.40 higher in HSE06 (19 and 14% of G₀W₀'s gap). DD-PBE0's and HISS's differed from the RPA's by 2 and 5% of it (root mean squares), though their gaps are 17% wider. In a larger sample r²SCAN's offset from the RPA was about 60% greater in Ga₂O₃ than in In-rich films, and HSE06's 35% (from seven and eight levels), so both probably understate a fall in levels with Ga. Shallow forms may ionise in a larger cell, and are commonest in films with little Ga. We found no measured thermodynamic level or formation energy of this defect in an amorphous film, so those and their trends with composition are unchecked. r²SCAN and HSE06 make H a shallow donor in crystalline ZnO, In₂O₃ and β-Ga₂O₃, as H or muonium is observed to be, while DD-PBE0 and HISS put its (+1/−1) level 0.3 eV under β-Ga₂O₃'s conduction edge. In dense amorphous InGaZnO₄ each method makes the lowest H⁺ stabler than the lowest H⁻ up to the conduction edge, in all eight cells, and in HSE06 no neutral atom was stable at any of 58 sites, as measured carriers and muons imply. A hydroxyl beside two trapped electrons, which was searched after that check, is stabler than the cell's lowest H⁺ at the edge in one of them in DD-PBE0 and HISS, and in none in r²SCAN or HSE06. With no bar set, H⁻'s filled level there (at the 50 or so sites where it stood out from the valence band) was on average 27% shallower in HSE06 than a measured state that grows with H but may be OH's, and 3 to 6% deeper in HISS and DD-PBE0. Five of hydrogen's harmonic wavenumbers in crystalline ZnO and In₂O₃ were 5.3% from measured ones in r²SCAN (root mean square, with the stretches' anharmonicity taken out), which just misses our bar of 5%. HSE06's gap of amorphous InGaZnO₄ is 21% under measured ones, and DD-PBE0's and HISS's are 8 to 9% over."], "members": [{"member": "cell 1, site 114", "note": "Its own metals are Ga2.", "r²SCAN": -0.05, "HSE06": 0.15, "DD-PBE0": 0.6, "HISS": 0.42, "HSE06, relaxed": 0.17}, {"member": "cell 1, site 116", "note": "Its own metals are InGa.", "r²SCAN": -0.55, "HSE06": -0.35, "DD-PBE0": 0.11, "HISS": -0.06, "HSE06, relaxed": -0.32}, {"member": "cell 1, site 151", "note": "Its own metals are InGa.", "r²SCAN": -0.17, "HSE06": 0.04, "DD-PBE0": 0.52, "HISS": 0.4, "HSE06, relaxed": 0.07}, {"member": "cell 1, site 81", "note": "Its own metals are In2Ga.", "r²SCAN": -0.3, "HSE06": -0.03, "DD-PBE0": 0.46, "HISS": 0.35, "HSE06, relaxed": 0.0}, {"member": "cell 2, site 125", "note": "Its own metals are InGa.", "r²SCAN": -0.24, "HSE06": -0.06, "DD-PBE0": 0.41, "HISS": 0.27, "HSE06, relaxed": -0.03}, {"member": "cell 2, site 177", "note": "Its own metals are Ga2.", "r²SCAN": -0.22, "HSE06": 0.01, "DD-PBE0": 0.48, "HISS": 0.36, "HSE06, relaxed": 0.02}, {"member": "cell 2, site 84", "note": "Its own metals are Ga2.", "r²SCAN": -0.28, "HSE06": -0.09, "DD-PBE0": 0.39, "HISS": 0.28, "HSE06, relaxed": -0.07}, {"member": "cell 2, site 98", "note": "Its own metals are Ga2.", "r²SCAN": -0.72, "HSE06": -0.48, "DD-PBE0": 0.02, "HISS": -0.08, "HSE06, relaxed": -0.46}, {"member": "cell 3, site 151", "note": "Its own metals are InGa.", "r²SCAN": -0.23, "HSE06": 0.01, "DD-PBE0": 0.51, "HISS": 0.43, "HSE06, relaxed": 0.04}, {"member": "cell 3, site 161", "note": "Its own metals are InGa.", "r²SCAN": -1.23, "HSE06": -1.06, "DD-PBE0": -0.59, "HISS": -0.76, "HSE06, relaxed": -1.03}, {"member": "cell 3, site 167", "note": "Its own metals are Ga2.", "r²SCAN": -0.81, "DD-PBE0": -0.02, "HISS": -0.05, "HSE06, relaxed": -0.5}, {"member": "cell 3, site 95", "note": "Its own metals are Ga2.", "r²SCAN": -0.51, "HSE06": -0.3, "DD-PBE0": 0.16, "HISS": 0.07, "HSE06, relaxed": -0.26}, {"member": "cell 4, site 106", "note": "Its own metals are Ga2.", "r²SCAN": -0.26, "HSE06": -0.03, "DD-PBE0": 0.46, "HISS": 0.34, "HSE06, relaxed": 0.02}, {"member": "cell 4, site 110", "note": "Its own metals are Ga2.", "r²SCAN": -0.57, "HSE06": -0.42, "DD-PBE0": 0.01, "HISS": -0.26, "HSE06, relaxed": -0.37}, {"member": "cell 4, site 140", "note": "Its own metals are InGa.", "r²SCAN": -0.37, "HSE06": -0.23, "DD-PBE0": 0.23, "HISS": -0.01, "HSE06, relaxed": -0.19}, {"member": "cell 4, site 73", "note": "Its own metals are InGa2.", "r²SCAN": -0.41, "HSE06": -0.22, "DD-PBE0": 0.25, "HISS": 0.08, "HSE06, relaxed": -0.17}, {"member": "cell 5, site 119", "note": "Its own metals are In2Ga.", "r²SCAN": -0.55, "HSE06": -0.35, "DD-PBE0": 0.11, "HISS": -0.03, "HSE06, relaxed": -0.3}, {"member": "cell 5, site 128", "note": "Its own metals are Ga2.", "r²SCAN": -0.47, "HSE06": -0.3, "DD-PBE0": 0.17, "HISS": 0.03, "HSE06, relaxed": -0.25}, {"member": "cell 5, site 147", "note": "Its own metals are Ga2.", "r²SCAN": -0.26, "HSE06": -0.09, "DD-PBE0": 0.38, "HISS": 0.2, "HSE06, relaxed": -0.04}, {"member": "cell 5, site 150", "note": "Its own metals are Ga2.", "r²SCAN": -0.04, "HSE06": 0.17, "DD-PBE0": 0.64, "HISS": 0.48, "HSE06, relaxed": 0.22}, {"member": "cell 6, site 101", "note": "Its own metals are Ga2.", "r²SCAN": -0.95, "HSE06": -0.72, "DD-PBE0": -0.24, "HISS": -0.36, "HSE06, relaxed": -0.69}, {"member": "cell 6, site 110", "note": "Its own metals are InGa2.", "r²SCAN": 0.07, "HSE06": 0.33, "DD-PBE0": 0.83, "HISS": 0.74, "HSE06, relaxed": 0.36}, {"member": "cell 6, site 127", "note": "Its own metals are InGa.", "r²SCAN": -0.39, "HSE06": -0.26, "DD-PBE0": 0.19, "HISS": 0.0, "HSE06, relaxed": -0.23}, {"member": "cell 6, site 141", "note": "Its own metals are Ga2.", "r²SCAN": -0.95, "HSE06": -0.72, "DD-PBE0": -0.23, "HISS": -0.36, "HSE06, relaxed": -0.69}, {"member": "cell 7, site 123", "note": "Its own metals are In2Ga.", "r²SCAN": -0.18, "HSE06": 0.03, "DD-PBE0": 0.5, "HISS": 0.36, "HSE06, relaxed": 0.06}, {"member": "cell 7, site 80", "note": "Its own metals are InGa.", "r²SCAN": -0.79, "HSE06": -0.65, "DD-PBE0": -0.2, "HISS": -0.46, "HSE06, relaxed": -0.61}, {"member": "cell 7, site 85", "note": "Its own metals are In2Ga.", "r²SCAN": 0.13, "HSE06": 0.34, "DD-PBE0": 0.83, "HISS": 0.71, "HSE06, relaxed": 0.38}, {"member": "cell 7, site 94", "note": "Its own metals are In2Ga.", "r²SCAN": -0.3, "HSE06": -0.08, "DD-PBE0": 0.41, "HISS": 0.31, "HSE06, relaxed": -0.06}, {"member": "cell 8, site 111", "note": "Its own metals are Ga2.", "r²SCAN": -0.28, "HSE06": -0.03, "DD-PBE0": 0.47, "HISS": 0.34, "HSE06, relaxed": 0.01}, {"member": "cell 8, site 131", "note": "Its own metals are InGa2.", "r²SCAN": -0.4, "HSE06": -0.16, "DD-PBE0": 0.32, "HISS": 0.21, "HSE06, relaxed": -0.13}, {"member": "cell 8, site 93", "note": "Its own metals are InGa.", "r²SCAN": -0.42, "HSE06": -0.23, "DD-PBE0": 0.26, "HISS": 0.14, "HSE06, relaxed": -0.19}, {"member": "cell 8, site 99", "note": "Its own metals are InGa2.", "r²SCAN": -0.48, "HSE06": -0.28, "DD-PBE0": 0.18, "HISS": 0.0, "HSE06, relaxed": -0.25}]}, {"quantity": "the formation energy at charge −1, in eV", "methods_and_checks": ["Plane-wave PAW DFT, in periodic amorphous cells of about 72 metal atoms that a learned potential quenched and r²SCAN relaxed. r²SCAN found the structures, and the hybrids are single points there. DD-PBE0 has 1/ε∞ of exact exchange, and HISS is a double range-separated hybrid. \"HSE06, relaxed\" is no single point, but has each structure converged again in HSE06. At each charge DFT relaxed starting structures about the site, and for a full shell that stayed there a learned potential proposed more. The lowest form at the site was taken, which needn't be the lowest in the cell. Where hops were searched, it then settled, step by step, into any lower minimum that it reaches with its electrons kept, either over less than 0.2 eV or, if that minimum is no hop away, by a way no higher than its lowest hop. Values are for the settled form unless they say otherwise. H was searched throughout one sphere, of radius 3.5 Å about an O, so its forms lie at different places. At +1 it's a hydroxyl. At −1 it was searched as H⁻ on metal, and separately as a hydroxyl beside two electrons that metals trap within 4.2 Å of the H, and a level takes the lower of those in each method unless it says otherwise. That second search mostly began by drawing two metals together as the O between them made way. It had no learned potential, hops or settling, so how fast its form arises is unknown, and charge 0 wasn't started from it. A formation energy has the Fermi level at the conduction edge, counts O from ½O₂ and H from ½H₂ at rest, and has Kumagai and Oba's correction for a charge's images. A level (q/q′) is the Fermi level at which those charges tie. Levels are counted from the same method's conduction edge in the perfect cell, with its atoms at rest, so a negative one is in the gap and a positive one in the band. A site that has no such form, as one that traps nothing, has no value. From each method's conduction edge, 29 levels lay on average 0.57 eV higher in r²SCAN than in the RPA with G₀W₀'s edge, and 0.40 higher in HSE06 (19 and 14% of G₀W₀'s gap). DD-PBE0's and HISS's differed from the RPA's by 2 and 5% of it (root mean squares), though their gaps are 17% wider. In a larger sample r²SCAN's offset from the RPA was about 60% greater in Ga₂O₃ than in In-rich films, and HSE06's 35% (from seven and eight levels), so both probably understate a fall in levels with Ga. Shallow forms may ionise in a larger cell, and are commonest in films with little Ga. We found no measured thermodynamic level or formation energy of this defect in an amorphous film, so those and their trends with composition are unchecked. r²SCAN and HSE06 make H a shallow donor in crystalline ZnO, In₂O₃ and β-Ga₂O₃, as H or muonium is observed to be, while DD-PBE0 and HISS put its (+1/−1) level 0.3 eV under β-Ga₂O₃'s conduction edge. In dense amorphous InGaZnO₄ each method makes the lowest H⁺ stabler than the lowest H⁻ up to the conduction edge, in all eight cells, and in HSE06 no neutral atom was stable at any of 58 sites, as measured carriers and muons imply. A hydroxyl beside two trapped electrons, which was searched after that check, is stabler than the cell's lowest H⁺ at the edge in one of them in DD-PBE0 and HISS, and in none in r²SCAN or HSE06. With no bar set, H⁻'s filled level there (at the 50 or so sites where it stood out from the valence band) was on average 27% shallower in HSE06 than a measured state that grows with H but may be OH's, and 3 to 6% deeper in HISS and DD-PBE0. Five of hydrogen's harmonic wavenumbers in crystalline ZnO and In₂O₃ were 5.3% from measured ones in r²SCAN (root mean square, with the stretches' anharmonicity taken out), which just misses our bar of 5%. HSE06's gap of amorphous InGaZnO₄ is 21% under measured ones, and DD-PBE0's and HISS's are 8 to 9% over."], "members": [{"member": "cell 1, site 114", "r²SCAN": 0.95, "HSE06": 0.7, "DD-PBE0": 0.27, "HISS": 0.41, "HSE06, relaxed": 0.67}, {"member": "cell 1, site 116", "r²SCAN": 1.15, "HSE06": 1.0, "DD-PBE0": 0.52, "HISS": 0.73, "HSE06, relaxed": 0.97}, {"member": "cell 1, site 151", "r²SCAN": 0.62, "HSE06": 0.45, "DD-PBE0": -0.06, "HISS": 0.04, "HSE06, relaxed": 0.42}, {"member": "cell 1, site 81", "r²SCAN": 0.97, "HSE06": 0.8, "DD-PBE0": 0.29, "HISS": 0.42, "HSE06, relaxed": 0.77}, {"member": "cell 2, site 125", "r²SCAN": 0.01, "HSE06": -0.24, "DD-PBE0": -0.71, "HISS": -0.45, "HSE06, relaxed": -0.28}, {"member": "cell 2, site 177", "r²SCAN": 0.63, "HSE06": 0.39, "DD-PBE0": -0.1, "HISS": 0.03, "HSE06, relaxed": 0.35}, {"member": "cell 2, site 84", "r²SCAN": 0.72, "HSE06": 0.49, "DD-PBE0": 0.04, "HISS": 0.29, "HSE06, relaxed": 0.46}, {"member": "cell 2, site 98", "r²SCAN": 0.23, "HSE06": 0.05, "DD-PBE0": -0.37, "HISS": -0.11, "HSE06, relaxed": 0.01}, {"member": "cell 3, site 151", "HSE06": 0.34, "DD-PBE0": -0.12, "HISS": 0.09, "HSE06, relaxed": 0.32}, {"member": "cell 3, site 161", "r²SCAN": 0.86, "HSE06": 0.62, "DD-PBE0": 0.14, "HISS": 0.34, "HSE06, relaxed": 0.59}, {"member": "cell 3, site 167", "r²SCAN": 1.07, "HSE06": 0.87, "DD-PBE0": 0.42, "HISS": 0.7, "HSE06, relaxed": 0.84}, {"member": "cell 3, site 95", "r²SCAN": 0.55, "HSE06": 0.36, "DD-PBE0": -0.1, "HISS": 0.12, "HSE06, relaxed": 0.34}, {"member": "cell 4, site 106", "r²SCAN": 0.62, "HSE06": 0.37, "DD-PBE0": -0.11, "HISS": 0.06, "HSE06, relaxed": 0.36}, {"member": "cell 4, site 110", "r²SCAN": 0.04, "HSE06": -0.18, "DD-PBE0": -0.66, "HISS": -0.52}, {"member": "cell 4, site 140", "r²SCAN": 0.35, "HSE06": 0.2, "DD-PBE0": -0.24, "HISS": 0.01, "HSE06, relaxed": 0.18}, {"member": "cell 4, site 73", "r²SCAN": 0.06, "HSE06": -0.29, "DD-PBE0": -0.79, "HISS": -0.62, "HSE06, relaxed": -0.33}, {"member": "cell 5, site 119", "r²SCAN": 0.92, "HSE06": 0.75, "DD-PBE0": 0.24, "HISS": 0.31, "HSE06, relaxed": 0.71}, {"member": "cell 5, site 128", "r²SCAN": 1.1, "HSE06": 0.85, "DD-PBE0": 0.33, "HISS": 0.27, "HSE06, relaxed": 0.8}, {"member": "cell 5, site 147", "r²SCAN": 0.97, "HSE06": 0.81, "DD-PBE0": 0.3, "HISS": 0.44, "HSE06, relaxed": 0.78}, {"member": "cell 5, site 150", "r²SCAN": 0.91, "HSE06": 0.6, "DD-PBE0": 0.11, "HISS": 0.3, "HSE06, relaxed": 0.57}, {"member": "cell 6, site 101", "r²SCAN": 0.31, "HSE06": 0.06, "DD-PBE0": -0.39, "HISS": -0.07, "HSE06, relaxed": 0.02}, {"member": "cell 6, site 110", "r²SCAN": 1.12, "HSE06": 0.98, "DD-PBE0": 0.51, "HISS": 0.66, "HSE06, relaxed": 0.95}, {"member": "cell 6, site 127", "r²SCAN": 1.23, "HSE06": 1.11, "DD-PBE0": 0.68, "HISS": 0.88, "HSE06, relaxed": 1.08}, {"member": "cell 6, site 141", "r²SCAN": 0.97, "HSE06": 0.69, "DD-PBE0": 0.2, "HISS": 0.39, "HSE06, relaxed": 0.66}, {"member": "cell 7, site 123", "r²SCAN": 1.09, "HSE06": 0.88, "DD-PBE0": 0.42, "HISS": 0.65, "HSE06, relaxed": 0.84}, {"member": "cell 7, site 80", "r²SCAN": 0.63, "HSE06": 0.46, "DD-PBE0": -0.06, "HISS": 0.01, "HSE06, relaxed": 0.43}, {"member": "cell 7, site 85", "r²SCAN": 0.85, "HSE06": 0.6, "DD-PBE0": 0.11, "HISS": 0.26, "HSE06, relaxed": 0.57}, {"member": "cell 7, site 94", "r²SCAN": 0.42, "HSE06": 0.15, "DD-PBE0": -0.31, "HISS": -0.12, "HSE06, relaxed": 0.12}, {"member": "cell 8, site 111", "r²SCAN": 0.98, "HSE06": 0.86, "DD-PBE0": 0.39, "HISS": 0.56, "HSE06, relaxed": 0.83}, {"member": "cell 8, site 131", "r²SCAN": 0.16, "HSE06": -0.02, "DD-PBE0": -0.48, "HISS": -0.2, "HSE06, relaxed": -0.05}, {"member": "cell 8, site 93", "r²SCAN": 0.77, "HSE06": 0.55, "DD-PBE0": 0.11, "HISS": 0.41}, {"member": "cell 8, site 99", "r²SCAN": 0.15, "HSE06": 0.03, "DD-PBE0": -0.41, "HISS": -0.08, "HSE06, relaxed": 0.01}]}, {"quantity": "the level (+1/−1) from the conduction edge with H⁻ alone at −1, in eV", "methods_and_checks": ["Plane-wave PAW DFT, in periodic amorphous cells of about 72 metal atoms that a learned potential quenched and r²SCAN relaxed. r²SCAN found the structures, and the hybrids are single points there. DD-PBE0 has 1/ε∞ of exact exchange, and HISS is a double range-separated hybrid. \"HSE06, relaxed\" is no single point, but has each structure converged again in HSE06. At each charge DFT relaxed starting structures about the site, and for a full shell that stayed there a learned potential proposed more. The lowest form at the site was taken, which needn't be the lowest in the cell. Where hops were searched, it then settled, step by step, into any lower minimum that it reaches with its electrons kept, either over less than 0.2 eV or, if that minimum is no hop away, by a way no higher than its lowest hop. Values are for the settled form unless they say otherwise. H was searched throughout one sphere, of radius 3.5 Å about an O, so its forms lie at different places. At +1 it's a hydroxyl. At −1 it was searched as H⁻ on metal, and separately as a hydroxyl beside two electrons that metals trap within 4.2 Å of the H, and a level takes the lower of those in each method unless it says otherwise. That second search mostly began by drawing two metals together as the O between them made way. It had no learned potential, hops or settling, so how fast its form arises is unknown, and charge 0 wasn't started from it. A formation energy has the Fermi level at the conduction edge, counts O from ½O₂ and H from ½H₂ at rest, and has Kumagai and Oba's correction for a charge's images. A level (q/q′) is the Fermi level at which those charges tie. Levels are counted from the same method's conduction edge in the perfect cell, with its atoms at rest, so a negative one is in the gap and a positive one in the band. A site that has no such form, as one that traps nothing, has no value. From each method's conduction edge, 29 levels lay on average 0.57 eV higher in r²SCAN than in the RPA with G₀W₀'s edge, and 0.40 higher in HSE06 (19 and 14% of G₀W₀'s gap). DD-PBE0's and HISS's differed from the RPA's by 2 and 5% of it (root mean squares), though their gaps are 17% wider. In a larger sample r²SCAN's offset from the RPA was about 60% greater in Ga₂O₃ than in In-rich films, and HSE06's 35% (from seven and eight levels), so both probably understate a fall in levels with Ga. Shallow forms may ionise in a larger cell, and are commonest in films with little Ga. We found no measured thermodynamic level or formation energy of this defect in an amorphous film, so those and their trends with composition are unchecked. r²SCAN and HSE06 make H a shallow donor in crystalline ZnO, In₂O₃ and β-Ga₂O₃, as H or muonium is observed to be, while DD-PBE0 and HISS put its (+1/−1) level 0.3 eV under β-Ga₂O₃'s conduction edge. In dense amorphous InGaZnO₄ each method makes the lowest H⁺ stabler than the lowest H⁻ up to the conduction edge, in all eight cells, and in HSE06 no neutral atom was stable at any of 58 sites, as measured carriers and muons imply. A hydroxyl beside two trapped electrons, which was searched after that check, is stabler than the cell's lowest H⁺ at the edge in one of them in DD-PBE0 and HISS, and in none in r²SCAN or HSE06. With no bar set, H⁻'s filled level there (at the 50 or so sites where it stood out from the valence band) was on average 27% shallower in HSE06 than a measured state that grows with H but may be OH's, and 3 to 6% deeper in HISS and DD-PBE0. Five of hydrogen's harmonic wavenumbers in crystalline ZnO and In₂O₃ were 5.3% from measured ones in r²SCAN (root mean square, with the stretches' anharmonicity taken out), which just misses our bar of 5%. HSE06's gap of amorphous InGaZnO₄ is 21% under measured ones, and DD-PBE0's and HISS's are 8 to 9% over."], "members": [{"member": "cell 1, site 114", "r²SCAN": 0.5, "HSE06": 0.32, "DD-PBE0": -0.16, "HISS": 0.0, "HSE06, relaxed": 0.29}, {"member": "cell 1, site 116", "r²SCAN": 0.85, "HSE06": 0.68, "DD-PBE0": 0.21, "HISS": 0.39, "HSE06, relaxed": 0.65}, {"member": "cell 1, site 151", "r²SCAN": 0.4, "HSE06": 0.21, "DD-PBE0": -0.29, "HISS": -0.18, "HSE06, relaxed": 0.18}, {"member": "cell 1, site 81", "r²SCAN": 0.63, "HSE06": 0.42, "DD-PBE0": -0.08, "HISS": 0.03, "HSE06, relaxed": 0.39}, {"member": "cell 2, site 125", "r²SCAN": 0.37, "HSE06": 0.21, "DD-PBE0": -0.27, "HISS": -0.11, "HSE06, relaxed": 0.19}, {"member": "cell 2, site 177", "r²SCAN": 0.67, "HSE06": 0.52, "DD-PBE0": 0.04, "HISS": 0.21, "HSE06, relaxed": 0.5}, {"member": "cell 2, site 84", "r²SCAN": 0.79, "HSE06": 0.63, "DD-PBE0": 0.16, "HISS": 0.35, "HSE06, relaxed": 0.61}, {"member": "cell 2, site 98", "r²SCAN": 0.75, "HSE06": 0.51, "DD-PBE0": -0.01, "HISS": 0.02, "HSE06, relaxed": 0.49}, {"member": "cell 3, site 151", "r²SCAN": 0.49, "HSE06": 0.3, "DD-PBE0": -0.18, "HISS": -0.04, "HSE06, relaxed": 0.28}, {"member": "cell 3, site 161", "r²SCAN": 1.04, "HSE06": 0.89, "DD-PBE0": 0.4, "HISS": 0.55, "HSE06, relaxed": 0.85}, {"member": "cell 3, site 167", "r²SCAN": 1.2, "HSE06": 1.02, "DD-PBE0": 0.54, "HISS": 0.72, "HSE06, relaxed": 0.99}, {"member": "cell 3, site 95", "r²SCAN": 0.74, "HSE06": 0.57, "DD-PBE0": 0.09, "HISS": 0.21}, {"member": "cell 4, site 106", "r²SCAN": 0.68, "HSE06": 0.47, "DD-PBE0": -0.04, "HISS": 0.07, "HSE06, relaxed": 0.42}, {"member": "cell 4, site 110", "r²SCAN": 0.72, "HSE06": 0.59, "DD-PBE0": 0.13, "HISS": 0.35, "HSE06, relaxed": 0.55}, {"member": "cell 4, site 140", "r²SCAN": 0.61, "HSE06": 0.51, "DD-PBE0": 0.05, "HISS": 0.31, "HSE06, relaxed": 0.47}, {"member": "cell 4, site 73", "r²SCAN": 0.52, "HSE06": 0.35, "DD-PBE0": -0.12, "HISS": 0.04, "HSE06, relaxed": 0.3}, {"member": "cell 5, site 119", "r²SCAN": 0.74, "HSE06": 0.55, "DD-PBE0": 0.06, "HISS": 0.17, "HSE06, relaxed": 0.51}, {"member": "cell 5, site 128", "r²SCAN": 0.88, "HSE06": 0.61, "DD-PBE0": 0.08, "HISS": 0.12, "HSE06, relaxed": 0.57}, {"member": "cell 5, site 147", "r²SCAN": 0.61, "HSE06": 0.45, "DD-PBE0": -0.04, "HISS": 0.12, "HSE06, relaxed": 0.41}, {"member": "cell 5, site 150", "r²SCAN": 0.64, "HSE06": 0.45, "DD-PBE0": -0.03, "HISS": 0.11, "HSE06, relaxed": 0.41}, {"member": "cell 6, site 101", "r²SCAN": 0.95, "HSE06": 0.74, "DD-PBE0": 0.24, "HISS": 0.37, "HSE06, relaxed": 0.7}, {"member": "cell 6, site 110", "HSE06": 0.32, "DD-PBE0": -0.16, "HISS": -0.04, "HSE06, relaxed": 0.3}, {"member": "cell 6, site 127", "r²SCAN": 0.88, "HSE06": 0.72, "DD-PBE0": 0.25, "HISS": 0.44, "HSE06, relaxed": 0.69}, {"member": "cell 6, site 141", "r²SCAN": 1.05, "HSE06": 0.8, "DD-PBE0": 0.28, "HISS": 0.39, "HSE06, relaxed": 0.77}, {"member": "cell 7, site 123", "r²SCAN": 0.77, "HSE06": 0.58, "DD-PBE0": 0.1, "HISS": 0.27, "HSE06, relaxed": 0.54}, {"member": "cell 7, site 80", "r²SCAN": 0.71, "HSE06": 0.56, "DD-PBE0": 0.07, "HISS": 0.23, "HSE06, relaxed": 0.52}, {"member": "cell 7, site 85", "r²SCAN": 0.4, "HSE06": 0.22, "DD-PBE0": -0.28, "HISS": -0.18, "HSE06, relaxed": 0.19}, {"member": "cell 7, site 94", "r²SCAN": 0.58, "HSE06": 0.37, "DD-PBE0": -0.13, "HISS": -0.04, "HSE06, relaxed": 0.34}, {"member": "cell 8, site 111", "r²SCAN": 0.63, "HSE06": 0.44, "DD-PBE0": -0.04, "HISS": 0.11, "HSE06, relaxed": 0.41}, {"member": "cell 8, site 131", "HSE06": 0.34, "DD-PBE0": -0.15, "HISS": -0.03, "HSE06, relaxed": 0.31}, {"member": "cell 8, site 93", "r²SCAN": 0.82, "HSE06": 0.63, "DD-PBE0": 0.13, "HISS": 0.24, "HSE06, relaxed": 0.6}, {"member": "cell 8, site 99", "r²SCAN": 0.64, "HSE06": 0.45, "DD-PBE0": -0.05, "HISS": 0.08, "HSE06, relaxed": 0.42}]}, {"quantity": "the formation energy at charge −1 with H⁻ alone, in eV", "methods_and_checks": ["Plane-wave PAW DFT, in periodic amorphous cells of about 72 metal atoms that a learned potential quenched and r²SCAN relaxed. r²SCAN found the structures, and the hybrids are single points there. DD-PBE0 has 1/ε∞ of exact exchange, and HISS is a double range-separated hybrid. \"HSE06, relaxed\" is no single point, but has each structure converged again in HSE06. At each charge DFT relaxed starting structures about the site, and for a full shell that stayed there a learned potential proposed more. The lowest form at the site was taken, which needn't be the lowest in the cell. Where hops were searched, it then settled, step by step, into any lower minimum that it reaches with its electrons kept, either over less than 0.2 eV or, if that minimum is no hop away, by a way no higher than its lowest hop. Values are for the settled form unless they say otherwise. H was searched throughout one sphere, of radius 3.5 Å about an O, so its forms lie at different places. At +1 it's a hydroxyl. At −1 it was searched as H⁻ on metal, and separately as a hydroxyl beside two electrons that metals trap within 4.2 Å of the H, and a level takes the lower of those in each method unless it says otherwise. That second search mostly began by drawing two metals together as the O between them made way. It had no learned potential, hops or settling, so how fast its form arises is unknown, and charge 0 wasn't started from it. A formation energy has the Fermi level at the conduction edge, counts O from ½O₂ and H from ½H₂ at rest, and has Kumagai and Oba's correction for a charge's images. A level (q/q′) is the Fermi level at which those charges tie. Levels are counted from the same method's conduction edge in the perfect cell, with its atoms at rest, so a negative one is in the gap and a positive one in the band. A site that has no such form, as one that traps nothing, has no value. From each method's conduction edge, 29 levels lay on average 0.57 eV higher in r²SCAN than in the RPA with G₀W₀'s edge, and 0.40 higher in HSE06 (19 and 14% of G₀W₀'s gap). DD-PBE0's and HISS's differed from the RPA's by 2 and 5% of it (root mean squares), though their gaps are 17% wider. In a larger sample r²SCAN's offset from the RPA was about 60% greater in Ga₂O₃ than in In-rich films, and HSE06's 35% (from seven and eight levels), so both probably understate a fall in levels with Ga. Shallow forms may ionise in a larger cell, and are commonest in films with little Ga. We found no measured thermodynamic level or formation energy of this defect in an amorphous film, so those and their trends with composition are unchecked. r²SCAN and HSE06 make H a shallow donor in crystalline ZnO, In₂O₃ and β-Ga₂O₃, as H or muonium is observed to be, while DD-PBE0 and HISS put its (+1/−1) level 0.3 eV under β-Ga₂O₃'s conduction edge. In dense amorphous InGaZnO₄ each method makes the lowest H⁺ stabler than the lowest H⁻ up to the conduction edge, in all eight cells, and in HSE06 no neutral atom was stable at any of 58 sites, as measured carriers and muons imply. A hydroxyl beside two trapped electrons, which was searched after that check, is stabler than the cell's lowest H⁺ at the edge in one of them in DD-PBE0 and HISS, and in none in r²SCAN or HSE06. With no bar set, H⁻'s filled level there (at the 50 or so sites where it stood out from the valence band) was on average 27% shallower in HSE06 than a measured state that grows with H but may be OH's, and 3 to 6% deeper in HISS and DD-PBE0. Five of hydrogen's harmonic wavenumbers in crystalline ZnO and In₂O₃ were 5.3% from measured ones in r²SCAN (root mean square, with the stretches' anharmonicity taken out), which just misses our bar of 5%. HSE06's gap of amorphous InGaZnO₄ is 21% under measured ones, and DD-PBE0's and HISS's are 8 to 9% over."], "members": [{"member": "cell 1, site 114", "note": "Its own metals are Ga.", "r²SCAN": 0.96, "HSE06": 0.78, "DD-PBE0": 0.29, "HISS": 0.41, "HSE06, relaxed": 0.76}, {"member": "cell 1, site 116", "note": "Its own metals are Ga2.", "r²SCAN": 1.15, "HSE06": 1.0, "DD-PBE0": 0.52, "HISS": 0.73, "HSE06, relaxed": 0.97}, {"member": "cell 1, site 151", "note": "Its own metals are Ga.", "r²SCAN": 0.62, "HSE06": 0.45, "DD-PBE0": -0.06, "HISS": 0.04, "HSE06, relaxed": 0.42}, {"member": "cell 1, site 81", "note": "Its own metals are InGa.", "r²SCAN": 0.97, "HSE06": 0.8, "DD-PBE0": 0.29, "HISS": 0.42, "HSE06, relaxed": 0.77}, {"member": "cell 2, site 125", "note": "Its own metals are InGa.", "r²SCAN": 0.5, "HSE06": 0.37, "DD-PBE0": -0.12, "HISS": 0.06, "HSE06, relaxed": 0.34}, {"member": "cell 2, site 177", "note": "Its own metals are Ga.", "r²SCAN": 1.12, "HSE06": 1.04, "DD-PBE0": 0.57, "HISS": 0.78, "HSE06, relaxed": 1.01}, {"member": "cell 2, site 84", "note": "Its own metals are In2.", "r²SCAN": 1.29, "HSE06": 1.17, "DD-PBE0": 0.71, "HISS": 0.98, "HSE06, relaxed": 1.15}, {"member": "cell 2, site 98", "note": "Its own metals are Ga.", "r²SCAN": 0.78, "HSE06": 0.55, "DD-PBE0": 0.0, "HISS": -0.04, "HSE06, relaxed": 0.52}, {"member": "cell 3, site 151", "note": "Its own metals are Ga.", "r²SCAN": 0.74, "HSE06": 0.62, "DD-PBE0": 0.14, "HISS": 0.35, "HSE06, relaxed": 0.59}, {"member": "cell 3, site 161", "note": "Its own metals are Ga.", "r²SCAN": 0.86, "HSE06": 0.72, "DD-PBE0": 0.21, "HISS": 0.34, "HSE06, relaxed": 0.68}, {"member": "cell 3, site 167", "note": "Its own metals are Ga.", "r²SCAN": 1.6, "HSE06": 1.51, "DD-PBE0": 1.07, "HISS": 1.39, "HSE06, relaxed": 1.48}, {"member": "cell 3, site 95", "note": "Its own metals are Ga.", "r²SCAN": 0.97, "HSE06": 0.84, "DD-PBE0": 0.35, "HISS": 0.49, "HSE06, relaxed": 0.8}, {"member": "cell 4, site 106", "note": "Its own metals are Ga2.", "r²SCAN": 1.1, "HSE06": 0.91, "DD-PBE0": 0.38, "HISS": 0.47, "HSE06, relaxed": 0.86}, {"member": "cell 4, site 110", "note": "Its own metals are Ga.", "r²SCAN": 0.86, "HSE06": 0.75, "DD-PBE0": 0.28, "HISS": 0.43, "HSE06, relaxed": 0.73}, {"member": "cell 4, site 140", "note": "Its own metals are InGa.", "r²SCAN": 0.85, "HSE06": 0.78, "DD-PBE0": 0.33, "HISS": 0.62, "HSE06, relaxed": 0.75}, {"member": "cell 4, site 73", "note": "Its own metals are InGa.", "r²SCAN": 0.63, "HSE06": 0.49, "DD-PBE0": 0.0, "HISS": 0.16, "HSE06, relaxed": 0.43}, {"member": "cell 5, site 119", "note": "Its own metals are Ga.", "r²SCAN": 0.92, "HSE06": 0.75, "DD-PBE0": 0.24, "HISS": 0.31, "HSE06, relaxed": 0.71}, {"member": "cell 5, site 128", "note": "Its own metals are In2.", "r²SCAN": 1.28, "HSE06": 0.91, "DD-PBE0": 0.33, "HISS": 0.27, "HSE06, relaxed": 0.89}, {"member": "cell 5, site 147", "note": "Its own metals are InGa.", "r²SCAN": 0.97, "HSE06": 0.81, "DD-PBE0": 0.3, "HISS": 0.44, "HSE06, relaxed": 0.78}, {"member": "cell 5, site 150", "note": "Its own metals are Ga2.", "r²SCAN": 1.24, "HSE06": 1.08, "DD-PBE0": 0.58, "HISS": 0.71, "HSE06, relaxed": 1.03}, {"member": "cell 6, site 101", "note": "Its own metals are Ga.", "r²SCAN": 0.95, "HSE06": 0.75, "DD-PBE0": 0.24, "HISS": 0.38, "HSE06, relaxed": 0.72}, {"member": "cell 6, site 110", "note": "Its own metals are Ga.", "r²SCAN": 1.12, "HSE06": 0.98, "DD-PBE0": 0.51, "HISS": 0.66, "HSE06, relaxed": 0.95}, {"member": "cell 6, site 127", "note": "Its own metals are In.", "r²SCAN": 1.37, "HSE06": 1.18, "DD-PBE0": 0.69, "HISS": 0.88, "HSE06, relaxed": 1.15}, {"member": "cell 6, site 141", "note": "Its own metals are In.", "r²SCAN": 1.14, "HSE06": 0.87, "DD-PBE0": 0.33, "HISS": 0.42, "HSE06, relaxed": 0.84}, {"member": "cell 7, site 123", "note": "Its own metals are InGa.", "r²SCAN": 1.36, "HSE06": 1.19, "DD-PBE0": 0.7, "HISS": 0.89, "HSE06, relaxed": 1.15}, {"member": "cell 7, site 80", "note": "Its own metals are InGa.", "r²SCAN": 0.63, "HSE06": 0.46, "DD-PBE0": -0.06, "HISS": 0.01, "HSE06, relaxed": 0.43}, {"member": "cell 7, site 85", "note": "Its own metals are Ga.", "r²SCAN": 0.93, "HSE06": 0.79, "DD-PBE0": 0.28, "HISS": 0.35, "HSE06, relaxed": 0.76}, {"member": "cell 7, site 94", "note": "Its own metals are Ga2.", "r²SCAN": 0.86, "HSE06": 0.66, "DD-PBE0": 0.14, "HISS": 0.23, "HSE06, relaxed": 0.62}, {"member": "cell 8, site 111", "note": "Its own metals are Ga2.", "r²SCAN": 0.98, "HSE06": 0.86, "DD-PBE0": 0.39, "HISS": 0.56, "HSE06, relaxed": 0.83}, {"member": "cell 8, site 131", "note": "Its own metals are InGa.", "r²SCAN": 0.65, "HSE06": 0.52, "DD-PBE0": 0.01, "HISS": 0.14, "HSE06, relaxed": 0.49}, {"member": "cell 8, site 93", "note": "Its own metals are Ga.", "r²SCAN": 1.21, "HSE06": 1.03, "DD-PBE0": 0.52, "HISS": 0.63, "HSE06, relaxed": 1.0}, {"member": "cell 8, site 99", "note": "Its own metals are InGa.", "r²SCAN": 0.79, "HSE06": 0.62, "DD-PBE0": 0.08, "HISS": 0.17, "HSE06, relaxed": 0.6}], "agreement": {"margin": 0.05, "all methods": {"on_each_member's_sign": {"agree": 26, "disagree": 3, "too_close_to_tell": 3}, "on_each_pair's_order": {"agree": 363, "disagree": 42, "too_close_to_tell": 91}}, "HSE06 against r²SCAN": {"on_each_member's_sign": {"agree": 32, "disagree": 0}, "on_each_pair's_order": {"agree": 407, "disagree": 4, "too_close_to_tell": 85}, "mean_difference": -0.161, "mean_absolute_difference_as_percent_of_the_mean_size": 16.4, "mean_absolute_difference_in_changes_between_members_as_percent_of_their_mean_size": 19.8}, "DD-PBE0 against r²SCAN": {"on_each_member's_sign": {"agree": 26, "disagree": 3, "too_close_to_tell": 3}, "on_each_pair's_order": {"agree": 390, "disagree": 8, "too_close_to_tell": 98}, "mean_difference": -0.661, "mean_absolute_difference_as_percent_of_the_mean_size": 67.4, "mean_absolute_difference_in_changes_between_members_as_percent_of_their_mean_size": 30.1}, "HISS against r²SCAN": {"on_each_member's_sign": {"agree": 29, "disagree": 0, "too_close_to_tell": 3}, "on_each_pair's_order": {"agree": 365, "disagree": 42, "too_close_to_tell": 89}, "mean_difference": -0.523, "mean_absolute_difference_as_percent_of_the_mean_size": 53.2, "mean_absolute_difference_in_changes_between_members_as_percent_of_their_mean_size": 57.6}, "HSE06, relaxed against r²SCAN": {"on_each_member's_sign": {"agree": 32, "disagree": 0}, "on_each_pair's_order": {"agree": 406, "disagree": 4, "too_close_to_tell": 86}, "mean_difference": -0.193, "mean_absolute_difference_as_percent_of_the_mean_size": 19.7, "mean_absolute_difference_in_changes_between_members_as_percent_of_their_mean_size": 20.3}}}, {"quantity": "the energy at charge −1 of the hydroxyl beside trapped electrons, over H⁻'s, in eV", "methods_and_checks": ["Plane-wave PAW DFT, in periodic amorphous cells of about 72 metal atoms that a learned potential quenched and r²SCAN relaxed. r²SCAN found the structures, and the hybrids are single points there. DD-PBE0 has 1/ε∞ of exact exchange, and HISS is a double range-separated hybrid. \"HSE06, relaxed\" is no single point, but has each structure converged again in HSE06. At each charge DFT relaxed starting structures about the site, and for a full shell that stayed there a learned potential proposed more. The lowest form at the site was taken, which needn't be the lowest in the cell. Where hops were searched, it then settled, step by step, into any lower minimum that it reaches with its electrons kept, either over less than 0.2 eV or, if that minimum is no hop away, by a way no higher than its lowest hop. Values are for the settled form unless they say otherwise. H was searched throughout one sphere, of radius 3.5 Å about an O, so its forms lie at different places. At +1 it's a hydroxyl. At −1 it was searched as H⁻ on metal, and separately as a hydroxyl beside two electrons that metals trap within 4.2 Å of the H, and a level takes the lower of those in each method unless it says otherwise. That second search mostly began by drawing two metals together as the O between them made way. It had no learned potential, hops or settling, so how fast its form arises is unknown, and charge 0 wasn't started from it. A formation energy has the Fermi level at the conduction edge, counts O from ½O₂ and H from ½H₂ at rest, and has Kumagai and Oba's correction for a charge's images. A level (q/q′) is the Fermi level at which those charges tie. Levels are counted from the same method's conduction edge in the perfect cell, with its atoms at rest, so a negative one is in the gap and a positive one in the band. A site that has no such form, as one that traps nothing, has no value. From each method's conduction edge, 29 levels lay on average 0.57 eV higher in r²SCAN than in the RPA with G₀W₀'s edge, and 0.40 higher in HSE06 (19 and 14% of G₀W₀'s gap). DD-PBE0's and HISS's differed from the RPA's by 2 and 5% of it (root mean squares), though their gaps are 17% wider. In a larger sample r²SCAN's offset from the RPA was about 60% greater in Ga₂O₃ than in In-rich films, and HSE06's 35% (from seven and eight levels), so both probably understate a fall in levels with Ga. Shallow forms may ionise in a larger cell, and are commonest in films with little Ga. We found no measured thermodynamic level or formation energy of this defect in an amorphous film, so those and their trends with composition are unchecked. r²SCAN and HSE06 make H a shallow donor in crystalline ZnO, In₂O₃ and β-Ga₂O₃, as H or muonium is observed to be, while DD-PBE0 and HISS put its (+1/−1) level 0.3 eV under β-Ga₂O₃'s conduction edge. In dense amorphous InGaZnO₄ each method makes the lowest H⁺ stabler than the lowest H⁻ up to the conduction edge, in all eight cells, and in HSE06 no neutral atom was stable at any of 58 sites, as measured carriers and muons imply. A hydroxyl beside two trapped electrons, which was searched after that check, is stabler than the cell's lowest H⁺ at the edge in one of them in DD-PBE0 and HISS, and in none in r²SCAN or HSE06. With no bar set, H⁻'s filled level there (at the 50 or so sites where it stood out from the valence band) was on average 27% shallower in HSE06 than a measured state that grows with H but may be OH's, and 3 to 6% deeper in HISS and DD-PBE0. Five of hydrogen's harmonic wavenumbers in crystalline ZnO and In₂O₃ were 5.3% from measured ones in r²SCAN (root mean square, with the stretches' anharmonicity taken out), which just misses our bar of 5%. HSE06's gap of amorphous InGaZnO₄ is 21% under measured ones, and DD-PBE0's and HISS's are 8 to 9% over."], "members": [{"member": "cell 1, site 114", "r²SCAN": 0.0, "HSE06": -0.08, "DD-PBE0": -0.02, "HISS": 0.13, "HSE06, relaxed": -0.09}, {"member": "cell 1, site 116", "r²SCAN": 0.12, "HSE06": 0.12, "DD-PBE0": 0.18, "HISS": 0.25, "HSE06, relaxed": 0.12}, {"member": "cell 1, site 151", "r²SCAN": 0.07, "HSE06": 0.03, "DD-PBE0": 0.09, "HISS": 0.24, "HSE06, relaxed": 0.03}, {"member": "cell 1, site 81", "r²SCAN": 0.18, "HSE06": 0.06, "DD-PBE0": 0.07, "HISS": 0.07, "HSE06, relaxed": 0.05}, {"member": "cell 2, site 125", "r²SCAN": -0.49, "HSE06": -0.61, "DD-PBE0": -0.59, "HISS": -0.51, "HSE06, relaxed": -0.62}, {"member": "cell 2, site 177", "r²SCAN": -0.49, "HSE06": -0.65, "DD-PBE0": -0.67, "HISS": -0.75, "HSE06, relaxed": -0.66}, {"member": "cell 2, site 84", "r²SCAN": -0.57, "HSE06": -0.68, "DD-PBE0": -0.67, "HISS": -0.69, "HSE06, relaxed": -0.69}, {"member": "cell 2, site 98", "r²SCAN": -0.55, "HSE06": -0.5, "DD-PBE0": -0.37, "HISS": -0.07, "HSE06, relaxed": -0.51}, {"member": "cell 3, site 151", "r²SCAN": -0.21, "HSE06": -0.28, "DD-PBE0": -0.27, "HISS": -0.26, "HSE06, relaxed": -0.28}, {"member": "cell 3, site 161", "r²SCAN": 0.02, "HSE06": -0.1, "DD-PBE0": -0.07, "HISS": 0.0, "HSE06, relaxed": -0.1}, {"member": "cell 3, site 167", "r²SCAN": -0.54, "HSE06": -0.64, "DD-PBE0": -0.65, "HISS": -0.69, "HSE06, relaxed": -0.63}, {"member": "cell 3, site 95", "r²SCAN": -0.42, "HSE06": -0.47, "DD-PBE0": -0.45, "HISS": -0.37, "HSE06, relaxed": -0.47}, {"member": "cell 4, site 106", "r²SCAN": -0.48, "DD-PBE0": -0.49, "HISS": -0.41, "HSE06, relaxed": -0.5}, {"member": "cell 4, site 110", "r²SCAN": -0.82, "HSE06": -0.93, "DD-PBE0": -0.93, "HISS": -0.95}, {"member": "cell 4, site 140", "r²SCAN": -0.5, "HSE06": -0.58, "DD-PBE0": -0.58, "HISS": -0.61, "HSE06, relaxed": -0.57}, {"member": "cell 4, site 73", "r²SCAN": -0.57, "HSE06": -0.78, "DD-PBE0": -0.79, "HISS": -0.79, "HSE06, relaxed": -0.76}, {"member": "cell 5, site 119", "r²SCAN": 0.03, "HSE06": 0.01, "DD-PBE0": 0.04, "HISS": 0.11}, {"member": "cell 5, site 128", "r²SCAN": -0.18, "HSE06": -0.07, "DD-PBE0": 0.06, "HISS": 0.33, "HSE06, relaxed": -0.08}, {"member": "cell 5, site 147", "r²SCAN": 0.11, "HSE06": 0.07, "DD-PBE0": 0.14, "HISS": 0.22, "HSE06, relaxed": 0.06}, {"member": "cell 5, site 150", "r²SCAN": -0.33, "HSE06": -0.48, "DD-PBE0": -0.47, "HISS": -0.4, "HSE06, relaxed": -0.47}, {"member": "cell 6, site 101", "r²SCAN": -0.64, "HSE06": -0.7, "DD-PBE0": -0.63, "HISS": -0.46, "HSE06, relaxed": -0.7}, {"member": "cell 6, site 110", "note": "Its trapped form is shallow in r²SCAN.", "r²SCAN": 0.22, "HSE06": 0.15, "DD-PBE0": 0.13, "HISS": 0.11}, {"member": "cell 6, site 127", "r²SCAN": -0.15, "HSE06": -0.07, "DD-PBE0": -0.01, "HISS": 0.12, "HSE06, relaxed": -0.07}, {"member": "cell 6, site 141", "r²SCAN": -0.17, "HSE06": -0.18, "DD-PBE0": -0.13, "HISS": -0.03, "HSE06, relaxed": -0.18}, {"member": "cell 7, site 123", "r²SCAN": -0.27, "HSE06": -0.31, "DD-PBE0": -0.28, "HISS": -0.24, "HSE06, relaxed": -0.3}, {"member": "cell 7, site 80", "r²SCAN": 0.05, "HSE06": 0.01, "DD-PBE0": 0.05, "HISS": 0.17, "HSE06, relaxed": 0.0}, {"member": "cell 7, site 85", "r²SCAN": -0.08, "HSE06": -0.19, "DD-PBE0": -0.17, "HISS": -0.09, "HSE06, relaxed": -0.19}, {"member": "cell 7, site 94", "r²SCAN": -0.45, "HSE06": -0.5, "DD-PBE0": -0.45, "HISS": -0.36, "HSE06, relaxed": -0.5}, {"member": "cell 8, site 111", "r²SCAN": 0.02, "HSE06": 0.03, "DD-PBE0": 0.09, "HISS": 0.23, "HSE06, relaxed": 0.02}, {"member": "cell 8, site 131", "r²SCAN": -0.49, "HSE06": -0.55, "DD-PBE0": -0.49, "HISS": -0.34, "HSE06, relaxed": -0.54}, {"member": "cell 8, site 93", "r²SCAN": -0.44, "HSE06": -0.48, "DD-PBE0": -0.41, "HISS": -0.22, "HSE06, relaxed": -0.48}, {"member": "cell 8, site 99", "r²SCAN": -0.65, "HSE06": -0.59, "DD-PBE0": -0.49, "HISS": -0.25, "HSE06, relaxed": -0.59}]}, {"quantity": "the barrier of the lowest hop found at charge +1 (the proton moves to another O), in eV", "methods_and_checks": ["Plane-wave PAW DFT, in periodic amorphous cells of about 72 metal atoms that a learned potential quenched and r²SCAN relaxed. r²SCAN found the structures, and the hybrids are single points there. DD-PBE0 has 1/ε∞ of exact exchange, and HISS is a double range-separated hybrid. \"HSE06, relaxed\" is no single point, but has each structure converged again in HSE06. At each charge DFT relaxed starting structures about the site, and for a full shell that stayed there a learned potential proposed more. The lowest form at the site was taken, which needn't be the lowest in the cell. Where hops were searched, it then settled, step by step, into any lower minimum that it reaches with its electrons kept, either over less than 0.2 eV or, if that minimum is no hop away, by a way no higher than its lowest hop. Values are for the settled form unless they say otherwise. H was searched throughout one sphere, of radius 3.5 Å about an O, so its forms lie at different places. At +1 it's a hydroxyl. At −1 it was searched as H⁻ on metal, and separately as a hydroxyl beside two electrons that metals trap within 4.2 Å of the H, and a level takes the lower of those in each method unless it says otherwise. That second search mostly began by drawing two metals together as the O between them made way. It had no learned potential, hops or settling, so how fast its form arises is unknown, and charge 0 wasn't started from it. A hop moves an O or H by over 1.5 Å to another site, or changes what an H is bonded to. It keeps any trapped electrons at every minimum and saddle on its way, and in r²SCAN has a barrier back of at least 0.15 eV. Its barrier is r²SCAN's highest saddle over the start, with no zero-point energy or correction for images. Where it has several, those within 0.1 eV of that one were tested too, and some lower ones, as where its prefactor is large. Its rate adds the waiting time over any of them that lengthens the wait by a quarter or more in some method. An untested one may still be the slowest. A rate is along that one way, and counts no time in any minimum but the start. A hop's end may fall further. A single hop may be undone, so these aren't the activation energies of diffusion. A hop is a site's lowest of its sort in r²SCAN, even where the defect would sooner ionise. A site has no value where none of that sort was converged, and may have none where its search suggests a lower one, so those that have one needn't be typical. Nor has it one in a method in which the hop is shallow, with a filled level at its start or a counted saddle over the conduction edge or within 0.3 eV of it. Against the RPA at the same structures, 36 barriers of defects with H were on average 12% lower in r²SCAN, and 7 to 8% in HSE06 and DD-PBE0, while HISS's scattered by 12%. For 24 of bare vacancies, the root mean square difference was 5% in HSE06 and DD-PBE0, 10% in r²SCAN and 14% in HISS. Converged again in cells eight times as large, in r²SCAN at the lower cutoff, 61 barriers moved by 0.10 eV (root mean square; 12% of their mean), and most where the defect rearranges the film widely. Nine more had saddles whose filled level lay over r²SCAN's conduction edge or within 0.3 eV of it, and at least four of those ionised. Even with their electrons kept at the defect, the nine fell by 25% on average (17% in HSE06 at those structures), and two by over 75%. We found no measurement of single hops in a film, or of H⁻'s, so only H⁺'s long-range diffusion was tested. For H⁺ in crystalline In₂O₃, HSE06's diffusivity at 450 °C was 6 times the measured one, within our bar of 30 times, but its activation energy was 44% (0.21 eV) too high, which misses our bar of 25%. In amorphous InGaZnO₄, HSE06's diffusivity (a geometric mean of eight cells) was off from four measured ones by a factor of 12 (from the logarithms' root mean square), within the bar of 30, being about 12 times too low at 100 °C and 19 times too high at 400. Its activation energy was 54% (0.44 eV) over the slope through those four, which misses the bar of 25%, and the other methods' were 46 to 68% over. The search was widened after the first comparison, in which HSE06 had a factor of 14 and 61%. The four are from one study, by way of a later paper's figure, of films rich in H whose ratio we took to be 1:1:1, and don't lie on one line: deuterium's slope up to 200 °C is 0.89 eV, and H's from 300 °C is 1.29. In crystalline ZnO, where we set no bar as measured slopes disagree, HSE06's diffusivity at 300 °C was about 85 times two measured ones, which traps may lower. Models of films' anneals and transistors' drift that were built on like calculations have missed their tests against measurements."], "members": [{"member": "cell 1, site 114", "note": "Its own metals are Ga2.", "r²SCAN": 0.7, "HSE06": 0.71, "DD-PBE0": 0.73, "HISS": 0.79, "HSE06, relaxed": 0.7}, {"member": "cell 1, site 116", "note": "Its own metals are InGa.", "r²SCAN": 0.64, "HSE06": 0.66, "DD-PBE0": 0.67, "HISS": 0.72, "HSE06, relaxed": 0.66}, {"member": "cell 1, site 151", "note": "Its own metals are InGa.", "r²SCAN": 0.58, "HSE06": 0.57, "DD-PBE0": 0.58, "HISS": 0.57, "HSE06, relaxed": 0.58}, {"member": "cell 1, site 81", "note": "Its own metals are In2Ga.", "r²SCAN": 0.42, "HSE06": 0.44, "DD-PBE0": 0.47, "HISS": 0.52, "HSE06, relaxed": 0.44}, {"member": "cell 2, site 125", "note": "Its own metals are InGa.", "r²SCAN": 0.7, "HSE06": 0.69, "DD-PBE0": 0.72, "HISS": 0.75, "HSE06, relaxed": 0.69}, {"member": "cell 2, site 177", "note": "Its own metals are Ga2.", "r²SCAN": 0.74, "HSE06": 0.75, "DD-PBE0": 0.75, "HISS": 0.74, "HSE06, relaxed": 0.76}, {"member": "cell 2, site 84", "note": "Its own metals are Ga2.", "r²SCAN": 0.47, "DD-PBE0": 0.56, "HISS": 0.62}, {"member": "cell 2, site 98", "note": "Its own metals are Ga2.", "r²SCAN": 0.61, "HSE06": 0.6, "DD-PBE0": 0.58, "HISS": 0.57, "HSE06, relaxed": 0.6}, {"member": "cell 3, site 151", "note": "Its own metals are InGa.", "r²SCAN": 0.59, "HSE06": 0.61, "DD-PBE0": 0.63, "HISS": 0.66, "HSE06, relaxed": 0.6}, {"member": "cell 3, site 161", "note": "Its own metals are InGa.", "r²SCAN": 0.95, "HSE06": 0.98, "DD-PBE0": 0.98, "HISS": 0.99, "HSE06, relaxed": 0.98}, {"member": "cell 3, site 167", "note": "Its own metals are Ga2.", "r²SCAN": 0.78, "HSE06": 0.76, "DD-PBE0": 0.75, "HISS": 0.75, "HSE06, relaxed": 0.77}, {"member": "cell 3, site 95", "note": "Its own metals are Ga2.", "r²SCAN": 0.81, "HSE06": 0.83, "DD-PBE0": 0.88, "HISS": 0.92, "HSE06, relaxed": 0.82}, {"member": "cell 4, site 106", "note": "Its own metals are Ga2.", "r²SCAN": 0.27, "HSE06": 0.31, "DD-PBE0": 0.33, "HISS": 0.38, "HSE06, relaxed": 0.32}, {"member": "cell 4, site 110", "note": "Its own metals are Ga2.", "r²SCAN": 0.44, "HSE06": 0.44, "DD-PBE0": 0.46, "HISS": 0.49, "HSE06, relaxed": 0.44}, {"member": "cell 4, site 140", "note": "Its own metals are InGa.", "r²SCAN": 0.41, "HSE06": 0.47, "DD-PBE0": 0.51, "HISS": 0.62, "HSE06, relaxed": 0.47}, {"member": "cell 4, site 73", "note": "Its own metals are InGa2.", "r²SCAN": 1.34, "HSE06": 1.38, "DD-PBE0": 1.41, "HISS": 1.49, "HSE06, relaxed": 1.38}, {"member": "cell 5, site 119", "note": "Its own metals are In2Ga.", "r²SCAN": 0.62, "HSE06": 0.62, "DD-PBE0": 0.62, "HISS": 0.61, "HSE06, relaxed": 0.61}, {"member": "cell 5, site 128", "note": "Its own metals are Ga2.", "r²SCAN": 0.85, "HSE06": 0.89, "DD-PBE0": 0.9, "HISS": 0.9, "HSE06, relaxed": 0.89}, {"member": "cell 5, site 147", "note": "Its own metals are Ga2.", "r²SCAN": 1.15, "HSE06": 1.22, "DD-PBE0": 1.25, "HISS": 1.35, "HSE06, relaxed": 1.23}, {"member": "cell 5, site 150", "note": "Its own metals are Ga2.", "r²SCAN": 0.37, "HSE06": 0.46, "DD-PBE0": 0.54, "HISS": 0.74, "HSE06, relaxed": 0.45}, {"member": "cell 6, site 101", "note": "Its own metals are Ga2.", "r²SCAN": 1.05, "HSE06": 1.08, "DD-PBE0": 1.11, "HISS": 1.15, "HSE06, relaxed": 1.08}, {"member": "cell 6, site 110", "note": "Its own metals are InGa2.", "r²SCAN": 0.17, "HSE06": 0.2, "DD-PBE0": 0.22, "HISS": 0.26, "HSE06, relaxed": 0.2}, {"member": "cell 6, site 127", "note": "Its own metals are InGa.", "r²SCAN": 0.26, "HSE06": 0.33, "DD-PBE0": 0.36, "HISS": 0.45, "HSE06, relaxed": 0.33}, {"member": "cell 6, site 141", "note": "Its own metals are Ga2.", "r²SCAN": 1.05, "HSE06": 1.08, "DD-PBE0": 1.11, "HISS": 1.15, "HSE06, relaxed": 1.08}, {"member": "cell 7, site 123", "note": "Its own metals are In2Ga.", "r²SCAN": 0.89, "HSE06": 0.91, "DD-PBE0": 0.93, "HISS": 0.96, "HSE06, relaxed": 0.91}, {"member": "cell 7, site 85", "note": "Its own metals are In2Ga.", "r²SCAN": 0.36, "HSE06": 0.36, "DD-PBE0": 0.37, "HISS": 0.38, "HSE06, relaxed": 0.35}, {"member": "cell 7, site 94", "note": "Its own metals are In2Ga.", "r²SCAN": 0.73, "HSE06": 0.75, "DD-PBE0": 0.76, "HISS": 0.75, "HSE06, relaxed": 0.76}, {"member": "cell 8, site 111", "note": "Its own metals are Ga2.", "r²SCAN": 0.61, "HSE06": 0.64, "DD-PBE0": 0.69, "HISS": 0.77, "HSE06, relaxed": 0.65}, {"member": "cell 8, site 131", "note": "Its own metals are InGa2.", "r²SCAN": 1.35, "HSE06": 1.5, "DD-PBE0": 1.6, "HISS": 1.79, "HSE06, relaxed": 1.51}, {"member": "cell 8, site 93", "note": "Its own metals are InGa.", "r²SCAN": 1.07, "HSE06": 1.18, "DD-PBE0": 1.24, "HISS": 1.35, "HSE06, relaxed": 1.18}, {"member": "cell 8, site 99", "note": "Its own metals are InGa2.", "r²SCAN": 0.79, "HSE06": 0.83, "DD-PBE0": 0.87, "HISS": 0.96, "HSE06, relaxed": 0.83}]}, {"quantity": "the barrier of the lowest hop found at charge −1 (H moves among the metals), in eV", "methods_and_checks": ["Plane-wave PAW DFT, in periodic amorphous cells of about 72 metal atoms that a learned potential quenched and r²SCAN relaxed. r²SCAN found the structures, and the hybrids are single points there. DD-PBE0 has 1/ε∞ of exact exchange, and HISS is a double range-separated hybrid. \"HSE06, relaxed\" is no single point, but has each structure converged again in HSE06. At each charge DFT relaxed starting structures about the site, and for a full shell that stayed there a learned potential proposed more. The lowest form at the site was taken, which needn't be the lowest in the cell. Where hops were searched, it then settled, step by step, into any lower minimum that it reaches with its electrons kept, either over less than 0.2 eV or, if that minimum is no hop away, by a way no higher than its lowest hop. Values are for the settled form unless they say otherwise. H was searched throughout one sphere, of radius 3.5 Å about an O, so its forms lie at different places. At +1 it's a hydroxyl. At −1 it was searched as H⁻ on metal, and separately as a hydroxyl beside two electrons that metals trap within 4.2 Å of the H, and a level takes the lower of those in each method unless it says otherwise. That second search mostly began by drawing two metals together as the O between them made way. It had no learned potential, hops or settling, so how fast its form arises is unknown, and charge 0 wasn't started from it. A hop moves an O or H by over 1.5 Å to another site, or changes what an H is bonded to. It keeps any trapped electrons at every minimum and saddle on its way, and in r²SCAN has a barrier back of at least 0.15 eV. Its barrier is r²SCAN's highest saddle over the start, with no zero-point energy or correction for images. Where it has several, those within 0.1 eV of that one were tested too, and some lower ones, as where its prefactor is large. Its rate adds the waiting time over any of them that lengthens the wait by a quarter or more in some method. An untested one may still be the slowest. A rate is along that one way, and counts no time in any minimum but the start. A hop's end may fall further. A single hop may be undone, so these aren't the activation energies of diffusion. A hop is a site's lowest of its sort in r²SCAN, even where the defect would sooner ionise. A site has no value where none of that sort was converged, and may have none where its search suggests a lower one, so those that have one needn't be typical. Nor has it one in a method in which the hop is shallow, with a filled level at its start or a counted saddle over the conduction edge or within 0.3 eV of it. Against the RPA at the same structures, 36 barriers of defects with H were on average 12% lower in r²SCAN, and 7 to 8% in HSE06 and DD-PBE0, while HISS's scattered by 12%. For 24 of bare vacancies, the root mean square difference was 5% in HSE06 and DD-PBE0, 10% in r²SCAN and 14% in HISS. Converged again in cells eight times as large, in r²SCAN at the lower cutoff, 61 barriers moved by 0.10 eV (root mean square; 12% of their mean), and most where the defect rearranges the film widely. Nine more had saddles whose filled level lay over r²SCAN's conduction edge or within 0.3 eV of it, and at least four of those ionised. Even with their electrons kept at the defect, the nine fell by 25% on average (17% in HSE06 at those structures), and two by over 75%. We found no measurement of single hops in a film, or of H⁻'s, so only H⁺'s long-range diffusion was tested. For H⁺ in crystalline In₂O₃, HSE06's diffusivity at 450 °C was 6 times the measured one, within our bar of 30 times, but its activation energy was 44% (0.21 eV) too high, which misses our bar of 25%. In amorphous InGaZnO₄, HSE06's diffusivity (a geometric mean of eight cells) was off from four measured ones by a factor of 12 (from the logarithms' root mean square), within the bar of 30, being about 12 times too low at 100 °C and 19 times too high at 400. Its activation energy was 54% (0.44 eV) over the slope through those four, which misses the bar of 25%, and the other methods' were 46 to 68% over. The search was widened after the first comparison, in which HSE06 had a factor of 14 and 61%. The four are from one study, by way of a later paper's figure, of films rich in H whose ratio we took to be 1:1:1, and don't lie on one line: deuterium's slope up to 200 °C is 0.89 eV, and H's from 300 °C is 1.29. In crystalline ZnO, where we set no bar as measured slopes disagree, HSE06's diffusivity at 300 °C was about 85 times two measured ones, which traps may lower. Models of films' anneals and transistors' drift that were built on like calculations have missed their tests against measurements."], "members": [{"member": "cell 1, site 114", "note": "Its own metals are Ga.", "r²SCAN": 0.87, "HSE06": 0.91, "DD-PBE0": 0.93, "HISS": 1.03, "HSE06, relaxed": 0.91}, {"member": "cell 1, site 116", "note": "Its own metals are Ga2.", "r²SCAN": 0.68, "HSE06": 0.67, "DD-PBE0": 0.68, "HISS": 0.69, "HSE06, relaxed": 0.67}, {"member": "cell 1, site 151", "note": "Its own metals are Ga.", "r²SCAN": 0.98, "HSE06": 1.01, "DD-PBE0": 1.04, "HISS": 1.12, "HSE06, relaxed": 1.02}, {"member": "cell 1, site 81", "note": "Its own metals are InGa.", "r²SCAN": 1.23, "HSE06": 1.16, "DD-PBE0": 1.19, "HISS": 1.24, "HSE06, relaxed": 1.16}, {"member": "cell 2, site 125", "note": "Its own metals are InGa.", "r²SCAN": 1.4, "HSE06": 1.3, "DD-PBE0": 1.25, "HISS": 1.13, "HSE06, relaxed": 1.28}, {"member": "cell 2, site 177", "note": "Its own metals are Ga.", "r²SCAN": 0.85, "HSE06": 0.76, "DD-PBE0": 0.73, "HISS": 0.65, "HSE06, relaxed": 0.75}, {"member": "cell 2, site 98", "note": "Its own metals are Ga.", "r²SCAN": 1.0, "HSE06": 1.12, "DD-PBE0": 1.21, "HISS": 1.45, "HSE06, relaxed": 1.12}, {"member": "cell 3, site 151", "note": "Its own metals are Ga.", "r²SCAN": 0.91, "HSE06": 0.91, "DD-PBE0": 0.9, "HISS": 0.9, "HSE06, relaxed": 0.91}, {"member": "cell 3, site 161", "note": "Its own metals are Ga.", "r²SCAN": 1.12, "HSE06": 1.03, "DD-PBE0": 1.01, "HISS": 0.96, "HSE06, relaxed": 1.02}, {"member": "cell 3, site 95", "note": "Its own metals are Ga.", "r²SCAN": 0.73, "HSE06": 0.74, "DD-PBE0": 0.74, "HISS": 0.8, "HSE06, relaxed": 0.74}, {"member": "cell 4, site 106", "note": "Its own metals are Ga2.", "r²SCAN": 0.72, "HSE06": 0.72, "DD-PBE0": 0.75, "HISS": 0.79, "HSE06, relaxed": 0.72}, {"member": "cell 4, site 140", "note": "Its own metals are InGa.", "r²SCAN": 0.41, "HSE06": 0.38, "DD-PBE0": 0.36, "HISS": 0.28, "HSE06, relaxed": 0.38}, {"member": "cell 4, site 73", "note": "Its own metals are InGa.", "r²SCAN": 1.43, "HSE06": 1.42, "DD-PBE0": 1.43, "HISS": 1.49, "HSE06, relaxed": 1.42}, {"member": "cell 5, site 119", "note": "Its own metals are Ga. In r²SCAN it would probably ionise first.", "r²SCAN": 1.15, "HSE06": 1.28, "DD-PBE0": 1.35, "HISS": 1.57, "HSE06, relaxed": 1.28}, {"member": "cell 5, site 128", "note": "Its own metals are In2.", "r²SCAN": 0.28, "HSE06": 0.35, "DD-PBE0": 0.4, "HISS": 0.55, "HSE06, relaxed": 0.35}, {"member": "cell 5, site 147", "note": "Its own metals are InGa.", "r²SCAN": 0.7, "HSE06": 0.64, "DD-PBE0": 0.62, "HSE06, relaxed": 0.64}, {"member": "cell 5, site 150", "note": "Its own metals are Ga2.", "r²SCAN": 0.51, "HSE06": 0.5, "DD-PBE0": 0.5, "HISS": 0.55, "HSE06, relaxed": 0.51}, {"member": "cell 6, site 101", "note": "Its own metals are Ga.", "r²SCAN": 0.91, "HSE06": 0.98, "DD-PBE0": 1.02, "HISS": 1.13, "HSE06, relaxed": 0.98}, {"member": "cell 6, site 110", "note": "Its own metals are Ga.", "r²SCAN": 0.26, "HSE06": 0.3, "DD-PBE0": 0.31, "HISS": 0.4, "HSE06, relaxed": 0.3}, {"member": "cell 6, site 127", "note": "Its own metals are In. In r²SCAN it would probably ionise first.", "r²SCAN": 0.75, "HSE06": 0.8, "DD-PBE0": 0.81, "HISS": 0.86, "HSE06, relaxed": 0.8}, {"member": "cell 6, site 141", "note": "Its own metals are In.", "r²SCAN": 0.36, "HSE06": 0.34, "DD-PBE0": 0.34, "HISS": 0.33, "HSE06, relaxed": 0.35}, {"member": "cell 7, site 123", "note": "Its own metals are InGa.", "r²SCAN": 0.75, "HSE06": 0.86, "DD-PBE0": 0.91, "HISS": 1.02, "HSE06, relaxed": 0.87}, {"member": "cell 7, site 80", "note": "Its own metals are InGa.", "r²SCAN": 0.89, "HSE06": 1.01, "DD-PBE0": 1.08, "HISS": 1.25, "HSE06, relaxed": 1.01}, {"member": "cell 7, site 85", "note": "Its own metals are Ga. In r²SCAN it would probably ionise first.", "r²SCAN": 1.02, "HSE06": 0.98, "DD-PBE0": 1.0, "HISS": 1.09, "HSE06, relaxed": 0.99}, {"member": "cell 8, site 111", "note": "Its own metals are Ga2.", "r²SCAN": 0.92, "HSE06": 0.99, "DD-PBE0": 1.02, "HISS": 1.08, "HSE06, relaxed": 1.0}, {"member": "cell 8, site 131", "note": "Its own metals are InGa.", "r²SCAN": 1.04, "HSE06": 1.01, "DD-PBE0": 1.02, "HISS": 1.02, "HSE06, relaxed": 1.01}, {"member": "cell 8, site 93", "note": "Its own metals are Ga.", "r²SCAN": 0.81, "HSE06": 0.87, "DD-PBE0": 0.92, "HISS": 1.04, "HSE06, relaxed": 0.86}, {"member": "cell 8, site 99", "note": "Its own metals are InGa.", "r²SCAN": 0.65, "HSE06": 0.63, "DD-PBE0": 0.66, "HISS": 0.74, "HSE06, relaxed": 0.63}]}, {"quantity": "the barrier of the lowest hop found at charge −1 (from H on metal to a hydroxyl), in eV", "methods_and_checks": ["Plane-wave PAW DFT, in periodic amorphous cells of about 72 metal atoms that a learned potential quenched and r²SCAN relaxed. r²SCAN found the structures, and the hybrids are single points there. DD-PBE0 has 1/ε∞ of exact exchange, and HISS is a double range-separated hybrid. \"HSE06, relaxed\" is no single point, but has each structure converged again in HSE06. At each charge DFT relaxed starting structures about the site, and for a full shell that stayed there a learned potential proposed more. The lowest form at the site was taken, which needn't be the lowest in the cell. Where hops were searched, it then settled, step by step, into any lower minimum that it reaches with its electrons kept, either over less than 0.2 eV or, if that minimum is no hop away, by a way no higher than its lowest hop. Values are for the settled form unless they say otherwise. H was searched throughout one sphere, of radius 3.5 Å about an O, so its forms lie at different places. At +1 it's a hydroxyl. At −1 it was searched as H⁻ on metal, and separately as a hydroxyl beside two electrons that metals trap within 4.2 Å of the H, and a level takes the lower of those in each method unless it says otherwise. That second search mostly began by drawing two metals together as the O between them made way. It had no learned potential, hops or settling, so how fast its form arises is unknown, and charge 0 wasn't started from it. A hop moves an O or H by over 1.5 Å to another site, or changes what an H is bonded to. It keeps any trapped electrons at every minimum and saddle on its way, and in r²SCAN has a barrier back of at least 0.15 eV. Its barrier is r²SCAN's highest saddle over the start, with no zero-point energy or correction for images. Where it has several, those within 0.1 eV of that one were tested too, and some lower ones, as where its prefactor is large. Its rate adds the waiting time over any of them that lengthens the wait by a quarter or more in some method. An untested one may still be the slowest. A rate is along that one way, and counts no time in any minimum but the start. A hop's end may fall further. A single hop may be undone, so these aren't the activation energies of diffusion. A hop is a site's lowest of its sort in r²SCAN, even where the defect would sooner ionise. A site has no value where none of that sort was converged, and may have none where its search suggests a lower one, so those that have one needn't be typical. Nor has it one in a method in which the hop is shallow, with a filled level at its start or a counted saddle over the conduction edge or within 0.3 eV of it. Against the RPA at the same structures, 36 barriers of defects with H were on average 12% lower in r²SCAN, and 7 to 8% in HSE06 and DD-PBE0, while HISS's scattered by 12%. For 24 of bare vacancies, the root mean square difference was 5% in HSE06 and DD-PBE0, 10% in r²SCAN and 14% in HISS. Converged again in cells eight times as large, in r²SCAN at the lower cutoff, 61 barriers moved by 0.10 eV (root mean square; 12% of their mean), and most where the defect rearranges the film widely. Nine more had saddles whose filled level lay over r²SCAN's conduction edge or within 0.3 eV of it, and at least four of those ionised. Even with their electrons kept at the defect, the nine fell by 25% on average (17% in HSE06 at those structures), and two by over 75%. We found no measurement of single hops in a film, or of H⁻'s, so only H⁺'s long-range diffusion was tested. For H⁺ in crystalline In₂O₃, HSE06's diffusivity at 450 °C was 6 times the measured one, within our bar of 30 times, but its activation energy was 44% (0.21 eV) too high, which misses our bar of 25%. In amorphous InGaZnO₄, HSE06's diffusivity (a geometric mean of eight cells) was off from four measured ones by a factor of 12 (from the logarithms' root mean square), within the bar of 30, being about 12 times too low at 100 °C and 19 times too high at 400. Its activation energy was 54% (0.44 eV) over the slope through those four, which misses the bar of 25%, and the other methods' were 46 to 68% over. The search was widened after the first comparison, in which HSE06 had a factor of 14 and 61%. The four are from one study, by way of a later paper's figure, of films rich in H whose ratio we took to be 1:1:1, and don't lie on one line: deuterium's slope up to 200 °C is 0.89 eV, and H's from 300 °C is 1.29. In crystalline ZnO, where we set no bar as measured slopes disagree, HSE06's diffusivity at 300 °C was about 85 times two measured ones, which traps may lower. Models of films' anneals and transistors' drift that were built on like calculations have missed their tests against measurements."], "members": [{"member": "cell 1, site 151", "note": "Its own metals are Ga.", "HSE06": 1.61, "DD-PBE0": 1.66, "HISS": 1.74, "HSE06, relaxed": 1.6}, {"member": "cell 2, site 125", "note": "Its own metals are InGa.", "r²SCAN": 0.92, "HSE06": 0.9, "DD-PBE0": 0.96, "HISS": 1.06, "HSE06, relaxed": 0.9}, {"member": "cell 2, site 177", "note": "Its own metals are Ga.", "r²SCAN": 1.55, "HSE06": 1.57, "DD-PBE0": 1.59, "HISS": 1.65, "HSE06, relaxed": 1.56}, {"member": "cell 3, site 151", "note": "Its own metals are Ga.", "r²SCAN": 1.33, "HSE06": 1.38, "DD-PBE0": 1.46, "HISS": 1.62, "HSE06, relaxed": 1.38}, {"member": "cell 3, site 161", "note": "Its own metals are Ga.", "HSE06": 1.62, "DD-PBE0": 1.68, "HISS": 1.78, "HSE06, relaxed": 1.62}, {"member": "cell 4, site 110", "note": "Its own metals are Ga.", "HSE06": 0.91, "DD-PBE0": 0.96, "HISS": 1.08, "HSE06, relaxed": 0.91}, {"member": "cell 4, site 140", "note": "Its own metals are InGa.", "r²SCAN": 1.58, "HSE06": 1.55, "DD-PBE0": 1.56, "HISS": 1.57, "HSE06, relaxed": 1.54}, {"member": "cell 4, site 73", "note": "Its own metals are InGa.", "r²SCAN": 1.04, "HSE06": 0.97, "DD-PBE0": 1.01, "HISS": 1.15, "HSE06, relaxed": 0.98}, {"member": "cell 5, site 147", "note": "Its own metals are InGa.", "r²SCAN": 1.04, "HSE06": 1.07, "DD-PBE0": 1.13, "HISS": 1.29, "HSE06, relaxed": 1.07}, {"member": "cell 6, site 101", "note": "Its own metals are Ga.", "HSE06": 1.4, "DD-PBE0": 1.44, "HISS": 1.51, "HSE06, relaxed": 1.4}, {"member": "cell 6, site 110", "note": "Its own metals are Ga.", "r²SCAN": 1.66, "HSE06": 1.75, "DD-PBE0": 1.86, "HISS": 2.15, "HSE06, relaxed": 1.75}, {"member": "cell 7, site 123", "note": "Its own metals are InGa.", "r²SCAN": 1.22, "HSE06": 1.23, "DD-PBE0": 1.28, "HISS": 1.37, "HSE06, relaxed": 1.23}, {"member": "cell 7, site 80", "note": "Its own metals are InGa.", "r²SCAN": 0.99, "HSE06": 1.04, "DD-PBE0": 1.12, "HISS": 1.33, "HSE06, relaxed": 1.04}, {"member": "cell 7, site 94", "note": "Its own metals are Ga2.", "r²SCAN": 0.67, "HSE06": 0.82, "DD-PBE0": 0.92, "HISS": 1.11, "HSE06, relaxed": 0.83}, {"member": "cell 8, site 131", "note": "Its own metals are InGa.", "r²SCAN": 0.9, "HSE06": 0.89, "DD-PBE0": 0.92, "HISS": 1.0, "HSE06, relaxed": 0.89}, {"member": "cell 8, site 93", "note": "Its own metals are Ga.", "HSE06": 1.18, "DD-PBE0": 1.24, "HISS": 1.33, "HSE06, relaxed": 1.18}, {"member": "cell 8, site 99", "note": "Its own metals are InGa.", "r²SCAN": 1.0, "HSE06": 1.03, "DD-PBE0": 1.09, "HISS": 1.25, "HSE06, relaxed": 1.03}], "agreement": {"margin": 0.05, "all methods": {"on_each_member's_sign": {"agree": 17, "disagree": 0}, "on_each_pair's_order": {"agree": 110, "disagree": 1, "too_close_to_tell": 25}}, "DD-PBE0 against HSE06": {"on_each_member's_sign": {"agree": 17, "disagree": 0}, "on_each_pair's_order": {"agree": 119, "disagree": 0, "too_close_to_tell": 17}, "mean_difference": 0.0565, "mean_absolute_difference_as_percent_of_the_mean_size": 4.6, "mean_absolute_difference_in_changes_between_members_as_percent_of_their_mean_size": 8.2}, "HISS against HSE06": {"on_each_member's_sign": {"agree": 17, "disagree": 0}, "on_each_pair's_order": {"agree": 115, "disagree": 1, "too_close_to_tell": 20}, "mean_difference": 0.181, "mean_absolute_difference_as_percent_of_the_mean_size": 14.7, "mean_absolute_difference_in_changes_between_members_as_percent_of_their_mean_size": 28.3}, "HSE06, relaxed against HSE06": {"on_each_member's_sign": {"agree": 17, "disagree": 0}, "on_each_pair's_order": {"agree": 123, "disagree": 0, "too_close_to_tell": 13}, "mean_difference": -0.000588, "mean_absolute_difference_as_percent_of_the_mean_size": 0.2, "mean_absolute_difference_in_changes_between_members_as_percent_of_their_mean_size": 1.5}, "r²SCAN against HSE06": {"on_each_member's_sign": {"agree": 12, "disagree": 0}, "on_each_pair's_order": {"agree": 58, "disagree": 0, "too_close_to_tell": 8}, "mean_difference": -0.025, "mean_absolute_difference_as_percent_of_the_mean_size": 3.9, "mean_absolute_difference_in_changes_between_members_as_percent_of_their_mean_size": 18.5}}}]}